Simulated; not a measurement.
{"material": "Ca in W at 700 K", "family": "solutes at the grain boundaries of liners, plugs and other chip metals", "design": {"metal": "W", "solute": "Ca", "kelvin": 700}, "subject": "A solute's segregation to high-angle grain boundaries of a metal", "method": "The DFT code: r²SCAN with PAW at 420 eV and Gaussian smearing of 0.2 eV, extrapolated to none, with spin where the host is Co, and a starting spin on solutes that may keep one. One solute lies in a crystal of 96 to 128 atoms, or at one of three high-angle boundaries in a periodic bicrystal of 80 to 112. The learned potential PET-OMat (or PET-MAD, for Ti, and for O and F in Co, Mo and W) picks up to four sites at each, and DFT relaxes them. The boundaries' widths, the harmonic vibrations and the thermal expansion come from such a potential. White and Coghlan's isotherm combines the sites. Each energy is corrected, from DFT's stress, for the strain that the cell would release if the grain could swell or the boundary widen. The boundary's stiffness is the potential's.", "check_against_measurements": {"summary": "No usable free energy of one solute was found measured in any of these metals, so the checks are on others. On fourteen pairs in Cu, Ni, Al, Pt and Nb, the change between two solutes was 0.28 eV off, against 0.46 for predicting no change, and on ten in Fe it was 0.55 against 0.35, mostly since P and S were 1.1 and 0.7 eV too strong, with nearly every large change in the right direction. The measured values were about 0.6 of ours, so the error grows with the strength. Four pairs in hcp metals were checked, which is too few for a verdict. Ca and Y in Mg (−0.37 and −0.25 eV) were near the −0.32 and −0.27 that we derived from single boundaries' profiles (Mouhib 2024, whose own value from the peak is about −0.16, and Robson 2016). Co and Cr in Zr were too strong by 1.2 and 0.5 eV, against tracer diffusion's −0.07 and 0 (Corvalán Moya 2007), and the cause is unchecked. In an as-grown Ru film, which needn't be at equilibrium, one impurity that segregates in our calculation wasn't enriched at the boundaries (Wang and co-workers). Nothing checks the deepest site or the added volume, and the clean boundaries' energies, which the reports print, failed a check against hot metals, by threefold in W and Mo.", "properties": {"free energy of segregation to the boundaries": {"bar": "unchecked", "least_change_taken_as_resolved": "0.7 eV"}}, "failed": {"a clean boundary's energy": "an error in a change of 0.60 in the logarithm, against a bar of 0.30 and 0.50 for predicting no change"}}, "limits": "Three ordered boundaries stand for a polycrystal's. The sites fill independently, so solutes neither attract nor repel one another, beyond their own images 5 to 10 Å away. Whether the solute would dissolve or precipitate isn't tested. A site is set aside if the boundary rebuilds around it and stays so without the solute. In the small cell one grain can slide about 1 Å towards a solute. Such sites are kept, and their number is rough. A solute with no preference comes out near −0.05 eV, since the sites that are counted can make several monolayers. The boundaries in Ti, hcp Co and Au include twins or other boundaries of low energy, since some that are more general rebuild in the potential. r²SCAN in the DFT code gives hcp Co a fault of −75 mJ/m², against a measured 27 (Korner 1983), and magnetises Pd, which is held nonmagnetic here. The causes are unchecked. A solute with spin starts from one state in each cell, and no lower one is sought. In test cells of non-magnetic metals, of which only Cu's had a grain boundary, other starts lowered none by more than 0.13 eV, except Co in Au (0.7 eV). At the twist boundaries of Ti and hcp Co, the k-mesh lacks some of the cell's symmetry along its long axis, which the DFT code may warn of. The effect wasn't measured.", "values": [{"property": "volume that one dissolved atom adds", "value": 5.08, "unit": "Å³"}, {"property": "free energy of segregation to the boundaries", "value": -1.748, "unit": "eV"}, {"property": "segregation energy at the deepest site that was calculated", "value": -2.001, "unit": "eV"}], "free_energy_of_segregation_eV_by_kelvin": {"400": -1.756, "500": -1.752, "600": -1.749, "700": -1.748, "800": -1.747, "900": -1.748}, "report": "W is bcc here, with a = 3.169 Å and a bulk modulus of 320 GPa.\nIn the grain, Ca (in place of one W, 14 neighbours at 2.81–3.18 Å and the next at 4.49) changes the volume by +5.08 Å³, or +32% of one W atom's. The learned potential PET-OMat relaxed that cell, and r²SCAN's forces on it were too small to ask for a further step.\nThe energy to move one Ca from the grain to each site, without vibrations, so that a negative one attracts it. The learned potential PET-OMat picked and first relaxed these sites, and r²SCAN in the DFT code relaxed them further wherever its forces asked for that. A site's number names a place in that clean boundary, and is the same for every solute in this metal. Its count can take in other sites that are nearly alike.\n  Σ3(111) tilt, clean 2.58 J/m² at 0 K:\n    -1.71 eV, counted as 5.7 sites/nm² (in place of one W, 0.0 Å from site 3, 14 neighbours at 2.96–3.29 Å and the next at 4.48)\n    -1.51 eV, counted as 11.5 sites/nm² (in place of one W, 0.6 Å from site 2, 17 neighbours at 2.75–3.67 Å and the next at 4.53)\n  Σ5(310) tilt, clean 2.38 J/m² at 0 K:\n    -1.13 eV, counted as 6.3 sites/nm² (in place of one W, 0.1 Å from site 2, 14 neighbours at 2.75–3.40 Å and the next at 4.13)\n    -0.82 eV, counted as 12.6 sites/nm² (in place of one W, 0.2 Å from site 1, with like sites only 2.57 Å apart, 13 neighbours at 2.56–3.34 Å and the next at 3.75)\n  Σ5(210) tilt, clean 2.93 J/m² at 0 K:\n    -2.00 eV, counted as 4.5 sites/nm² (in place of one W, 0.2 Å from site 1, 12 neighbours at 2.58–3.43 Å and the next at 3.86)\n    -1.88 eV, counted as 4.5 sites/nm² (in place of one W, 0.2 Å from site 4, 12 neighbours at 2.58–3.42 Å and the next at 3.87)\n    -1.72 eV, counted as 4.5 sites/nm² (in place of one W, 0.3 Å from site 7, 14 neighbours at 2.82–3.49 Å and the next at 3.86)\n    Sites set aside, since the metal stayed rebuilt in the potential once the solute was gone: 2.\nTo the three boundaries together, at 700 K and a quarter of a monolayer, the free energy of segregation is -1.75 eV. It would be -1.72 without the vibrations and thermal expansion, which are the learned potential's, on the structures that it relaxed.", "cells": [{"cell": "clean grain", "k_mesh": [6, 6, 6], "energy_eV": -1330853.9643856292, "stress_GPa": [[0.0317, 0.0, -0.0], [0.0, 0.0317, 0.0], [-0.0, 0.0, 0.0317]], "total_site_moment_bohr_magnetons": 0.0, "start_made_by": "the ideal lattice", "start_angstrom": {"symbols": ["W", "W", "W", "W", "W", "W", "W", "W", "W", "W", "W", "W", "W", "W", "W", "W", "W", "W", "W", "W", "W", "W", "W", "W", "W", "W", "W", "W", "W", "W", "W", "W", "W", "W", "W", "W", "W", "W", "W", "W", "W", "W", "W", "W", "W", "W", "W", "W", "W", "W", "W", "W", "W", "W", "W", "W", "W", "W", "W", "W", "W", "W", "W", "W", "W", "W", "W", "W", "W", "W", "W", "W", "W", "W", "W", "W", "W", "W", "W", "W", "W", "W", "W", "W", "W", "W", "W", "W", "W", "W", "W", "W", "W", "W", "W", "W", "W", "W", "W", "W", "W", "W", "W", "W", "W", "W", "W", "W", "W", "W", "W", "W", "W", "W", "W", "W", "W", "W", "W", "W", "W", "W", "W", "W", "W", "W", "W", "W"], "cell": [[12.6752, 0.0, 0.0], [0.0, 12.6752, 0.0], [0.0, 0.0, 12.6752]], "positions": [[0.0, 0.0, 0.0], [1.5844, 1.5844, 1.5844], [0.0, 0.0, 3.1688], [1.5844, 1.5844, 4.7532], [0.0, 0.0, 6.3376], [1.5844, 1.5844, 7.922], [0.0, 0.0, 9.5064], [1.5844, 1.5844, 11.0908], [0.0, 3.1688, 0.0], [1.5844, 4.7532, 1.5844], [0.0, 3.1688, 3.1688], [1.5844, 4.7532, 4.7532], [0.0, 3.1688, 6.3376], [1.5844, 4.7532, 7.922], [0.0, 3.1688, 9.5064], [1.5844, 4.7532, 11.0908], [0.0, 6.3376, 0.0], [1.5844, 7.922, 1.5844], [0.0, 6.3376, 3.1688], [1.5844, 7.922, 4.7532], [0.0, 6.3376, 6.3376], [1.5844, 7.922, 7.922], [0.0, 6.3376, 9.5064], [1.5844, 7.922, 11.0908], [0.0, 9.5064, 0.0], [1.5844, 11.0908, 1.5844], [0.0, 9.5064, 3.1688], [1.5844, 11.0908, 4.7532], [0.0, 9.5064, 6.3376], [1.5844, 11.0908, 7.922], [0.0, 9.5064, 9.5064], [1.5844, 11.0908, 11.0908], [3.1688, 0.0, 0.0], [4.7532, 1.5844, 1.5844], [3.1688, 0.0, 3.1688], [4.7532, 1.5844, 4.7532], [3.1688, 0.0, 6.3376], [4.7532, 1.5844, 7.922], [3.1688, 0.0, 9.5064], [4.7532, 1.5844, 11.0908], [3.1688, 3.1688, 0.0], [4.7532, 4.7532, 1.5844], [3.1688, 3.1688, 3.1688], [4.7532, 4.7532, 4.7532], [3.1688, 3.1688, 6.3376], [4.7532, 4.7532, 7.922], [3.1688, 3.1688, 9.5064], [4.7532, 4.7532, 11.0908], [3.1688, 6.3376, 0.0], [4.7532, 7.922, 1.5844], [3.1688, 6.3376, 3.1688], [4.7532, 7.922, 4.7532], [3.1688, 6.3376, 6.3376], [4.7532, 7.922, 7.922], [3.1688, 6.3376, 9.5064], [4.7532, 7.922, 11.0908], [3.1688, 9.5064, 0.0], [4.7532, 11.0908, 1.5844], [3.1688, 9.5064, 3.1688], [4.7532, 11.0908, 4.7532], [3.1688, 9.5064, 6.3376], [4.7532, 11.0908, 7.922], [3.1688, 9.5064, 9.5064], [4.7532, 11.0908, 11.0908], [6.3376, 0.0, 0.0], [7.922, 1.5844, 1.5844], [6.3376, 0.0, 3.1688], [7.922, 1.5844, 4.7532], [6.3376, 0.0, 6.3376], [7.922, 1.5844, 7.922], [6.3376, 0.0, 9.5064], [7.922, 1.5844, 11.0908], [6.3376, 3.1688, 0.0], [7.922, 4.7532, 1.5844], [6.3376, 3.1688, 3.1688], [7.922, 4.7532, 4.7532], [6.3376, 3.1688, 6.3376], [7.922, 4.7532, 7.922], [6.3376, 3.1688, 9.5064], [7.922, 4.7532, 11.0908], [6.3376, 6.3376, 0.0], [7.922, 7.922, 1.5844], [6.3376, 6.3376, 3.1688], [7.922, 7.922, 4.7532], [6.3376, 6.3376, 6.3376], [7.922, 7.922, 7.922], [6.3376, 6.3376, 9.5064], [7.922, 7.922, 11.0908], [6.3376, 9.5064, 0.0], [7.922, 11.0908, 1.5844], [6.3376, 9.5064, 3.1688], [7.922, 11.0908, 4.7532], [6.3376, 9.5064, 6.3376], [7.922, 11.0908, 7.922], [6.3376, 9.5064, 9.5064], [7.922, 11.0908, 11.0908], [9.5064, 0.0, 0.0], [11.0908, 1.5844, 1.5844], [9.5064, 0.0, 3.1688], [11.0908, 1.5844, 4.7532], [9.5064, 0.0, 6.3376], [11.0908, 1.5844, 7.922], [9.5064, 0.0, 9.5064], [11.0908, 1.5844, 11.0908], [9.5064, 3.1688, 0.0], [11.0908, 4.7532, 1.5844], [9.5064, 3.1688, 3.1688], [11.0908, 4.7532, 4.7532], [9.5064, 3.1688, 6.3376], [11.0908, 4.7532, 7.922], [9.5064, 3.1688, 9.5064], [11.0908, 4.7532, 11.0908], [9.5064, 6.3376, 0.0], [11.0908, 7.922, 1.5844], [9.5064, 6.3376, 3.1688], [11.0908, 7.922, 4.7532], [9.5064, 6.3376, 6.3376], [11.0908, 7.922, 7.922], [9.5064, 6.3376, 9.5064], [11.0908, 7.922, 11.0908], [9.5064, 9.5064, 0.0], [11.0908, 11.0908, 1.5844], [9.5064, 9.5064, 3.1688], [11.0908, 11.0908, 4.7532], [9.5064, 9.5064, 6.3376], [11.0908, 11.0908, 7.922], [9.5064, 9.5064, 9.5064], [11.0908, 11.0908, 11.0908]]}, "relaxed_by_dft_angstrom": {"symbols": ["W", "W", "W", "W", "W", "W", "W", "W", "W", "W", "W", "W", "W", "W", "W", "W", "W", "W", "W", "W", "W", "W", "W", "W", "W", "W", "W", "W", "W", "W", "W", "W", "W", "W", "W", "W", "W", "W", "W", "W", "W", "W", "W", "W", "W", "W", "W", "W", "W", "W", "W", "W", "W", "W", "W", "W", "W", "W", "W", "W", "W", "W", "W", "W", "W", "W", "W", "W", "W", "W", "W", "W", "W", "W", "W", "W", "W", "W", "W", "W", "W", "W", "W", "W", "W", "W", "W", "W", "W", "W", "W", "W", "W", "W", "W", "W", "W", "W", "W", "W", "W", "W", "W", "W", "W", "W", "W", "W", "W", "W", "W", "W", "W", "W", "W", "W", "W", "W", "W", "W", "W", "W", "W", "W", "W", "W", "W", "W"], "cell": [[12.6752, 0.0, 0.0], [0.0, 12.6752, 0.0], [0.0, 0.0, 12.6752]], "positions": [[-0.0, -0.0, -0.0], [1.5844, 1.5844, 1.5844], [-0.0, -0.0, 3.1688], [1.5844, 1.5844, 4.7532], [-0.0, -0.0, 6.3376], [1.5844, 1.5844, 7.922], [-0.0, -0.0, 9.5064], [1.5844, 1.5844, 11.0908], [-0.0, 3.1688, -0.0], [1.5844, 4.7532, 1.5844], [-0.0, 3.1688, 3.1688], [1.5844, 4.7532, 4.7532], [-0.0, 3.1688, 6.3376], [1.5844, 4.7532, 7.922], [-0.0, 3.1688, 9.5064], [1.5844, 4.7532, 11.0908], [-0.0, 6.3376, -0.0], [1.5844, 7.922, 1.5844], [-0.0, 6.3376, 3.1688], [1.5844, 7.922, 4.7532], [-0.0, 6.3376, 6.3376], [1.5844, 7.922, 7.922], [-0.0, 6.3376, 9.5064], [1.5844, 7.922, 11.0908], [-0.0, 9.5064, -0.0], [1.5844, 11.0908, 1.5844], [-0.0, 9.5064, 3.1688], [1.5844, 11.0908, 4.7532], [-0.0, 9.5064, 6.3376], [1.5844, 11.0908, 7.922], [-0.0, 9.5064, 9.5064], [1.5844, 11.0908, 11.0908], [3.1688, -0.0, -0.0], [4.7532, 1.5844, 1.5844], [3.1688, -0.0, 3.1688], [4.7532, 1.5844, 4.7532], [3.1688, -0.0, 6.3376], [4.7532, 1.5844, 7.922], [3.1688, -0.0, 9.5064], [4.7532, 1.5844, 11.0908], [3.1688, 3.1688, -0.0], [4.7532, 4.7532, 1.5844], [3.1688, 3.1688, 3.1688], [4.7532, 4.7532, 4.7532], [3.1688, 3.1688, 6.3376], [4.7532, 4.7532, 7.922], [3.1688, 3.1688, 9.5064], [4.7532, 4.7532, 11.0908], [3.1688, 6.3376, -0.0], [4.7532, 7.922, 1.5844], [3.1688, 6.3376, 3.1688], [4.7532, 7.922, 4.7532], [3.1688, 6.3376, 6.3376], [4.7532, 7.922, 7.922], [3.1688, 6.3376, 9.5064], [4.7532, 7.922, 11.0908], [3.1688, 9.5064, -0.0], [4.7532, 11.0908, 1.5844], [3.1688, 9.5064, 3.1688], [4.7532, 11.0908, 4.7532], [3.1688, 9.5064, 6.3376], [4.7532, 11.0908, 7.922], [3.1688, 9.5064, 9.5064], [4.7532, 11.0908, 11.0908], [6.3376, -0.0, -0.0], [7.922, 1.5844, 1.5844], [6.3376, -0.0, 3.1688], [7.922, 1.5844, 4.7532], [6.3376, -0.0, 6.3376], [7.922, 1.5844, 7.922], [6.3376, -0.0, 9.5064], [7.922, 1.5844, 11.0908], [6.3376, 3.1688, -0.0], [7.922, 4.7532, 1.5844], [6.3376, 3.1688, 3.1688], [7.922, 4.7532, 4.7532], [6.3376, 3.1688, 6.3376], [7.922, 4.7532, 7.922], [6.3376, 3.1688, 9.5064], [7.922, 4.7532, 11.0908], [6.3376, 6.3376, -0.0], [7.922, 7.922, 1.5844], [6.3376, 6.3376, 3.1688], [7.922, 7.922, 4.7532], [6.3376, 6.3376, 6.3376], [7.922, 7.922, 7.922], [6.3376, 6.3376, 9.5064], [7.922, 7.922, 11.0908], [6.3376, 9.5064, -0.0], [7.922, 11.0908, 1.5844], [6.3376, 9.5064, 3.1688], [7.922, 11.0908, 4.7532], [6.3376, 9.5064, 6.3376], [7.922, 11.0908, 7.922], [6.3376, 9.5064, 9.5064], [7.922, 11.0908, 11.0908], [9.5064, -0.0, -0.0], [11.0908, 1.5844, 1.5844], [9.5064, -0.0, 3.1688], [11.0908, 1.5844, 4.7532], [9.5064, -0.0, 6.3376], [11.0908, 1.5844, 7.922], [9.5064, -0.0, 9.5064], [11.0908, 1.5844, 11.0908], [9.5064, 3.1688, -0.0], [11.0908, 4.7532, 1.5844], [9.5064, 3.1688, 3.1688], [11.0908, 4.7532, 4.7532], [9.5064, 3.1688, 6.3376], [11.0908, 4.7532, 7.922], [9.5064, 3.1688, 9.5064], [11.0908, 4.7532, 11.0908], [9.5064, 6.3376, -0.0], [11.0908, 7.922, 1.5844], [9.5064, 6.3376, 3.1688], [11.0908, 7.922, 4.7532], [9.5064, 6.3376, 6.3376], [11.0908, 7.922, 7.922], [9.5064, 6.3376, 9.5064], [11.0908, 7.922, 11.0908], [9.5064, 9.5064, -0.0], [11.0908, 11.0908, 1.5844], [9.5064, 9.5064, 3.1688], [11.0908, 11.0908, 4.7532], [9.5064, 9.5064, 6.3376], [11.0908, 11.0908, 7.922], [9.5064, 9.5064, 9.5064], [11.0908, 11.0908, 11.0908]]}}, {"cell": "grain with one Ca", "site": "in place of one W, 14 neighbours at 2.81–3.18 Å and the next at 4.49", "energy_from_the_grain_eV": 0.0, "k_mesh": [6, 6, 6], "energy_eV": -1322274.803011796, "stress_GPa": [[-0.766, 0.0, -0.0], [0.0, -0.766, -0.0], [-0.0, -0.0, -0.766]], "total_site_moment_bohr_magnetons": 0.0, "start_made_by": "relaxation in the learned potential PET-OMat", "start_angstrom": {"symbols": ["Ca", "W", "W", "W", "W", "W", "W", "W", "W", "W", "W", "W", "W", "W", "W", "W", "W", "W", "W", "W", "W", "W", "W", "W", "W", "W", "W", "W", "W", "W", "W", "W", "W", "W", "W", "W", "W", "W", "W", "W", "W", "W", "W", "W", "W", "W", "W", "W", "W", "W", "W", "W", "W", "W", "W", "W", "W", "W", "W", "W", "W", "W", "W", "W", "W", "W", "W", "W", "W", "W", "W", "W", "W", "W", "W", "W", "W", "W", "W", "W", "W", "W", "W", "W", "W", "W", "W", "W", "W", "W", "W", "W", "W", "W", "W", "W", "W", "W", "W", "W", "W", "W", "W", "W", "W", "W", "W", "W", "W", "W", "W", "W", "W", "W", "W", "W", "W", "W", "W", "W", "W", "W", "W", "W", "W", "W", "W", "W"], "cell": [[12.6752, 0.0, 0.0], [0.0, 12.6752, 0.0], [0.0, 0.0, 12.6752]], "positions": [[0.000457, 0.001355, 0.004553], [1.62358, 1.624479, 1.627676], [0.000457, 0.001355, 3.182567], [1.585968, 1.586866, 4.769265], [0.000457, 0.001355, 6.342153], [1.585968, 1.586866, 7.91504], [0.000457, 0.001355, 9.501739], [1.62358, 1.624479, 11.05663], [0.000457, 3.179369, 0.004553], [1.585968, 4.766068, 1.590064], [0.000457, 3.177129, 3.180327], [1.585279, 4.755011, 4.758209], [0.000457, 3.171031, 6.342153], [1.585279, 4.755011, 7.926097], [0.000457, 3.177129, 9.503979], [1.585968, 4.766068, 11.094242], [0.000457, 6.338955, 0.004553], [1.585968, 7.911843, 1.590064], [0.000457, 6.338955, 3.174229], [1.585279, 7.922899, 4.758209], [0.000457, 6.338955, 6.342153], [1.585279, 7.922899, 7.926097], [0.000457, 6.338955, 9.510077], [1.585968, 7.911843, 11.094242], [0.000457, 9.498541, 0.004553], [1.62358, 11.053432, 1.627676], [0.000457, 9.500782, 3.180327], [1.585968, 11.091044, 4.769265], [0.000457, 9.50688, 6.342153], [1.585968, 11.091044, 7.91504], [0.000457, 9.500782, 9.503979], [1.62358, 11.053432, 11.05663], [3.178471, 0.001355, 0.004553], [4.76517, 1.586866, 1.590064], [3.176231, 0.001355, 3.180327], [4.754113, 1.586177, 4.758209], [3.170133, 0.001355, 6.342153], [4.754113, 1.586177, 7.926097], [3.176231, 0.001355, 9.503979], [4.76517, 1.586866, 11.094242], [3.176231, 3.177129, 0.004553], [4.754113, 4.755011, 1.589374], [3.167016, 3.167914, 3.171111], [4.755333, 4.756231, 4.759429], [3.170956, 3.171855, 6.342153], [4.755333, 4.756231, 7.924877], [3.167016, 3.167914, 9.513194], [4.754113, 4.755011, 11.094931], [3.170133, 6.338955, 0.004553], [4.754113, 7.922899, 1.589374], [3.170956, 6.338955, 3.175052], [4.755333, 7.92168, 4.759429], [3.170723, 6.338955, 6.342153], [4.755333, 7.92168, 7.924877], [3.170956, 6.338955, 9.509254], [4.754113, 7.922899, 11.094931], [3.176231, 9.500782, 0.004553], [4.76517, 11.091044, 1.590064], [3.167016, 9.509997, 3.171111], [4.754113, 11.091734, 4.758209], [3.170956, 9.506056, 6.342153], [4.754113, 11.091734, 7.926097], [3.167016, 9.509997, 9.513194], [4.76517, 11.091044, 11.094242], [6.338057, 0.001355, 0.004553], [7.910945, 1.586866, 1.590064], [6.338057, 0.001355, 3.174229], [7.922001, 1.586177, 4.758209], [6.338057, 0.001355, 6.342153], [7.922001, 1.586177, 7.926097], [6.338057, 0.001355, 9.510077], [7.910945, 1.586866, 11.094242], [6.338057, 3.171031, 0.004553], [7.922001, 4.755011, 1.589374], [6.338057, 3.171855, 3.175052], [7.920781, 4.756231, 4.759429], [6.338057, 3.171622, 6.342153], [7.920781, 4.756231, 7.924877], [6.338057, 3.171855, 9.509254], [7.922001, 4.755011, 11.094931], [6.338057, 6.338955, 0.004553], [7.922001, 7.922899, 1.589374], [6.338057, 6.338955, 3.174819], [7.920781, 7.92168, 4.759429], [6.338057, 6.338955, 6.342153], [7.920781, 7.92168, 7.924877], [6.338057, 6.338955, 9.509487], [7.922001, 7.922899, 11.094931], [6.338057, 9.50688, 0.004553], [7.910945, 11.091044, 1.590064], [6.338057, 9.506056, 3.175052], [7.922001, 11.091734, 4.758209], [6.338057, 9.506289, 6.342153], [7.922001, 11.091734, 7.926097], [6.338057, 9.506056, 9.509254], [7.910945, 11.091044, 11.094242], [9.497643, 0.001355, 0.004553], [11.052534, 1.624479, 1.627676], [9.499883, 0.001355, 3.180327], [11.090146, 1.586866, 4.769265], [9.505981, 0.001355, 6.342153], [11.090146, 1.586866, 7.91504], [9.499883, 0.001355, 9.503979], [11.052534, 1.624479, 11.05663], [9.499883, 3.177129, 0.004553], [11.090146, 4.766068, 1.590064], [9.509098, 3.167914, 3.171111], [11.090836, 4.755011, 4.758209], [9.505158, 3.171855, 6.342153], [11.090836, 4.755011, 7.926097], [9.509098, 3.167914, 9.513194], [11.090146, 4.766068, 11.094242], [9.505981, 6.338955, 0.004553], [11.090146, 7.911843, 1.590064], [9.505158, 6.338955, 3.175052], [11.090836, 7.922899, 4.758209], [9.505391, 6.338955, 6.342153], [11.090836, 7.922899, 7.926097], [9.505158, 6.338955, 9.509254], [11.090146, 7.911843, 11.094242], [9.499883, 9.500782, 0.004553], [11.052534, 11.053432, 1.627676], [9.509098, 9.509997, 3.171111], [11.090146, 11.091044, 4.769265], [9.505158, 9.506056, 6.342153], [11.090146, 11.091044, 7.91504], [9.509098, 9.509997, 9.513194], [11.052534, 11.053432, 11.05663]]}, "relaxed_by_dft_angstrom": {"symbols": ["Ca", "W", "W", "W", "W", "W", "W", "W", "W", "W", "W", "W", "W", "W", "W", "W", "W", "W", "W", "W", "W", "W", "W", "W", "W", "W", "W", "W", "W", "W", "W", "W", "W", "W", "W", "W", "W", "W", "W", "W", "W", "W", "W", "W", "W", "W", "W", "W", "W", "W", "W", "W", "W", "W", "W", "W", "W", "W", "W", "W", "W", "W", "W", "W", "W", "W", "W", "W", "W", "W", "W", "W", "W", "W", "W", "W", "W", "W", "W", "W", "W", "W", "W", "W", "W", "W", "W", "W", "W", "W", "W", "W", "W", "W", "W", "W", "W", "W", "W", "W", "W", "W", "W", "W", "W", "W", "W", "W", "W", "W", "W", "W", "W", "W", "W", "W", "W", "W", "W", "W", "W", "W", "W", "W", "W", "W", "W", "W"], "cell": [[12.6752, 0.0, 0.0], [0.0, 12.6752, 0.0], [0.0, 0.0, 12.6752]], "positions": [[0.000457, 0.001355, 0.004553], [1.62358, 1.624478, 1.627676], [0.000457, 0.001355, 3.182567], [1.585968, 1.586866, 4.769265], [0.000457, 0.001355, 6.342153], [1.585968, 1.586866, 7.91504], [0.000457, 0.001355, 9.501739], [1.62358, 1.624478, 11.05663], [0.000457, 3.179369, 0.004553], [1.585968, 4.766068, 1.590064], [0.000457, 3.177129, 3.180327], [1.585279, 4.755011, 4.758209], [0.000457, 3.171031, 6.342153], [1.585279, 4.755011, 7.926097], [0.000457, 3.177129, 9.503979], [1.585968, 4.766068, 11.094242], [0.000457, 6.338955, 0.004553], [1.585968, 7.911843, 1.590064], [0.000457, 6.338955, 3.174229], [1.585279, 7.922899, 4.758209], [0.000457, 6.338955, 6.342153], [1.585279, 7.922899, 7.926097], [0.000457, 6.338955, 9.510077], [1.585968, 7.911843, 11.094242], [0.000457, 9.498541, 0.004553], [1.62358, 11.053432, 1.627676], [0.000457, 9.500781, 3.180327], [1.585968, 11.091044, 4.769265], [0.000457, 9.506879, 6.342153], [1.585968, 11.091044, 7.91504], [0.000457, 9.500781, 9.503979], [1.62358, 11.053432, 11.05663], [3.178471, 0.001355, 0.004553], [4.76517, 1.586866, 1.590064], [3.176231, 0.001355, 3.180327], [4.754113, 1.586177, 4.758209], [3.170133, 0.001355, 6.342153], [4.754113, 1.586177, 7.926097], [3.176231, 0.001355, 9.503979], [4.76517, 1.586866, 11.094242], [3.176231, 3.177129, 0.004553], [4.754113, 4.755011, 1.589374], [3.167016, 3.167914, 3.171112], [4.755333, 4.756231, 4.759429], [3.170956, 3.171854, 6.342153], [4.755333, 4.756231, 7.924877], [3.167016, 3.167914, 9.513194], [4.754113, 4.755011, 11.094931], [3.170133, 6.338955, 0.004553], [4.754113, 7.922899, 1.589374], [3.170956, 6.338955, 3.175052], [4.755333, 7.921679, 4.759429], [3.170723, 6.338955, 6.342153], [4.755333, 7.921679, 7.924877], [3.170956, 6.338955, 9.509254], [4.754113, 7.922899, 11.094931], [3.176231, 9.500781, 0.004553], [4.76517, 11.091044, 1.590064], [3.167016, 9.509997, 3.171112], [4.754113, 11.091734, 4.758209], [3.170956, 9.506056, 6.342153], [4.754113, 11.091734, 7.926097], [3.167016, 9.509997, 9.513194], [4.76517, 11.091044, 11.094242], [6.338057, 0.001355, 0.004553], [7.910945, 1.586866, 1.590064], [6.338057, 0.001355, 3.174229], [7.922001, 1.586177, 4.758209], [6.338057, 0.001355, 6.342153], [7.922001, 1.586177, 7.926097], [6.338057, 0.001355, 9.510077], [7.910945, 1.586866, 11.094242], [6.338057, 3.171031, 0.004553], [7.922001, 4.755011, 1.589374], [6.338057, 3.171854, 3.175052], [7.920781, 4.756231, 4.759429], [6.338057, 3.171621, 6.342153], [7.920781, 4.756231, 7.924877], [6.338057, 3.171854, 9.509254], [7.922001, 4.755011, 11.094931], [6.338057, 6.338955, 0.004553], [7.922001, 7.922899, 1.589374], [6.338057, 6.338955, 3.174819], [7.920781, 7.921679, 4.759429], [6.338057, 6.338955, 6.342153], [7.920781, 7.921679, 7.924877], [6.338057, 6.338955, 9.509487], [7.922001, 7.922899, 11.094931], [6.338057, 9.506879, 0.004553], [7.910945, 11.091044, 1.590064], [6.338057, 9.506056, 3.175052], [7.922001, 11.091734, 4.758209], [6.338057, 9.506289, 6.342153], [7.922001, 11.091734, 7.926097], [6.338057, 9.506056, 9.509254], [7.910945, 11.091044, 11.094242], [9.497643, 0.001355, 0.004553], [11.052534, 1.624478, 1.627676], [9.499883, 0.001355, 3.180327], [11.090146, 1.586866, 4.769265], [9.505981, 0.001355, 6.342153], [11.090146, 1.586866, 7.91504], [9.499883, 0.001355, 9.503979], [11.052534, 1.624478, 11.05663], [9.499883, 3.177129, 0.004553], [11.090146, 4.766068, 1.590064], [9.509098, 3.167914, 3.171112], [11.090836, 4.755011, 4.758209], [9.505158, 3.171854, 6.342153], [11.090836, 4.755011, 7.926097], [9.509098, 3.167914, 9.513194], [11.090146, 4.766068, 11.094242], [9.505981, 6.338955, 0.004553], [11.090146, 7.911843, 1.590064], [9.505158, 6.338955, 3.175052], [11.090836, 7.922899, 4.758209], [9.505391, 6.338955, 6.342153], [11.090836, 7.922899, 7.926097], [9.505158, 6.338955, 9.509254], [11.090146, 7.911843, 11.094242], [9.499883, 9.500781, 0.004553], [11.052534, 11.053432, 1.627676], [9.509098, 9.509997, 3.171112], [11.090146, 11.091044, 4.769265], [9.505158, 9.506056, 6.342153], [11.090146, 11.091044, 7.91504], [9.509098, 9.509997, 9.513194], [11.052534, 11.053432, 11.05663]]}}, {"cell": "clean Σ3(111) tilt boundary", "k_mesh": [5, 5, 2], "energy_eV": -998118.0298213629, "stress_GPa": [[3.2011, 0.0045, -0.0], [0.0045, 3.2063, 0.0], [-0.0, 0.0, 0.6049]], "total_site_moment_bohr_magnetons": 0.0, "start_made_by": "relaxation in the learned potential PET-OMat", "start_angstrom": {"symbols": ["W", "W", "W", "W", "W", "W", "W", "W", "W", "W", "W", "W", "W", "W", "W", "W", "W", "W", "W", "W", "W", "W", "W", "W", "W", "W", "W", "W", "W", "W", "W", "W", "W", "W", "W", "W", "W", "W", "W", "W", "W", "W", "W", "W", "W", "W", "W", "W", "W", "W", "W", "W", "W", "W", "W", "W", "W", "W", "W", "W", "W", "W", "W", "W", "W", "W", "W", "W", "W", "W", "W", "W", "W", "W", "W", "W", "W", "W", "W", "W", "W", "W", "W", "W", "W", "W", "W", "W", "W", "W", "W", "W", "W", "W", "W", "W"], "cell": [[8.96272, -0.0, -0.0], [4.48136, 7.761943, -0.0], [-2.24068, 1.293657, 22.683283]], "positions": [[3.373783, 1.951391, 17.48035], [5.614534, 3.245007, 18.725477], [7.855053, 4.538757, 19.48855], [3.374066, 1.951228, 20.377689], [5.614447, 3.245057, 21.345914], [7.854928, 4.538829, 22.229298], [1.132801, 0.657908, 0.478503], [3.373283, 1.95168, 1.361887], [5.613664, 3.245509, 2.330112], [1.132676, 0.65798, 3.219251], [3.373195, 1.95173, 3.982324], [5.613946, 3.245346, 5.227451], [5.614208, 3.245195, 16.236951], [3.373164, 4.539063, 15.473301], [3.37325, 1.951699, 14.583852], [5.613972, 3.245331, 13.614098], [3.37338, 4.538938, 12.741907], [3.373524, 1.95154, 11.819066], [5.614205, 3.245197, 10.888735], [1.132989, 0.657799, 9.965894], [3.373757, 1.951406, 9.093703], [5.614479, 3.245039, 8.123949], [1.133206, 0.657674, 7.2345], [3.373521, 1.951542, 6.47085], [5.614463, 5.832362, 17.48035], [7.855214, 7.125979, 18.725477], [10.095733, 8.419729, 19.48855], [5.614745, 5.832199, 20.377689], [7.855127, 7.126029, 21.345914], [10.095608, 8.419801, 22.229298], [3.373481, 4.538879, 0.478503], [5.613963, 5.832651, 1.361887], [7.854344, 7.126481, 2.330112], [3.373356, 4.538952, 3.219251], [5.613875, 5.832702, 3.982324], [7.854626, 7.126318, 5.227451], [7.854888, 7.126167, 16.236951], [5.613844, 8.420034, 15.473301], [5.61393, 5.83267, 14.583852], [7.854652, 7.126303, 13.614098], [5.61406, 8.419909, 12.741907], [5.614204, 5.832512, 11.819066], [7.854885, 7.126169, 10.888735], [3.373669, 4.538771, 9.965894], [5.614437, 5.832377, 9.093703], [7.855159, 7.12601, 8.123949], [3.373886, 4.538646, 7.2345], [5.614201, 5.832514, 6.47085], [-1.107577, 1.951391, 17.48035], [1.133174, 3.245007, 18.725477], [3.373693, 4.538757, 19.48855], [-1.107294, 1.951228, 20.377689], [1.133087, 3.245057, 21.345914], [3.373568, 4.538829, 22.229298], [5.614161, 0.657908, 0.478503], [7.854642, 1.95168, 1.361887], [10.095024, 3.245509, 2.330112], [5.614036, 0.65798, 3.219251], [7.854555, 1.95173, 3.982324], [10.095306, 3.245346, 5.227451], [1.132848, 3.245195, 16.236951], [7.854524, 4.539063, 15.473301], [7.85461, 1.951699, 14.583852], [1.132612, 3.245331, 13.614098], [7.85474, 4.538938, 12.741907], [7.854884, 1.95154, 11.819066], [1.132845, 3.245197, 10.888735], [5.614349, 0.657799, 9.965894], [7.855117, 1.951406, 9.093703], [1.133119, 3.245039, 8.123949], [5.614566, 0.657674, 7.2345], [7.854881, 1.951542, 6.47085], [1.133103, 5.832362, 17.48035], [3.373854, 7.125979, 18.725477], [5.614373, 8.419729, 19.48855], [1.133386, 5.832199, 20.377689], [3.373767, 7.126029, 21.345914], [5.614248, 8.419801, 22.229298], [7.854841, 4.538879, 0.478503], [10.095322, 5.832651, 1.361887], [12.335704, 7.126481, 2.330112], [7.854716, 4.538952, 3.219251], [10.095235, 5.832702, 3.982324], [12.335986, 7.126318, 5.227451], [3.373528, 7.126167, 16.236951], [10.095204, 8.420034, 15.473301], [10.09529, 5.83267, 14.583852], [3.373292, 7.126303, 13.614098], [10.09542, 8.419909, 12.741907], [10.095564, 5.832512, 11.819066], [3.373525, 7.126169, 10.888735], [7.855029, 4.538771, 9.965894], [10.095797, 5.832377, 9.093703], [3.373799, 7.12601, 8.123949], [7.855245, 4.538646, 7.2345], [10.095561, 5.832514, 6.47085]]}, "relaxed_by_dft_angstrom": {"symbols": ["W", "W", "W", "W", "W", "W", "W", "W", "W", "W", "W", "W", "W", "W", "W", "W", "W", "W", "W", "W", "W", "W", "W", "W", "W", "W", "W", "W", "W", "W", "W", "W", "W", "W", "W", "W", "W", "W", "W", "W", "W", "W", "W", "W", "W", "W", "W", "W", "W", "W", "W", "W", "W", "W", "W", "W", "W", "W", "W", "W", "W", "W", "W", "W", "W", "W", "W", "W", "W", "W", "W", "W", "W", "W", "W", "W", "W", "W", "W", "W", "W", "W", "W", "W", "W", "W", "W", "W", "W", "W", "W", "W", "W", "W", "W", "W"], "cell": [[8.96272, 0.0, 0.0], [4.48136, 7.761943, 0.0], [-2.24068, 1.293657, 22.683283]], "positions": [[3.37345, 1.951583, 17.48807], [5.614173, 3.245215, 18.728719], [7.8549, 4.538845, 19.471028], [3.373553, 1.951524, 20.388191], [5.614162, 3.245222, 21.335154], [7.854886, 4.538853, 22.244527], [1.132843, 0.657884, 0.463274], [3.373567, 1.951516, 1.372647], [5.614177, 3.245213, 2.31961], [1.132829, 0.657892, 3.236773], [3.373556, 1.951522, 3.979082], [5.61428, 3.245154, 5.219731], [5.614155, 3.245226, 16.237531], [3.373458, 4.538893, 15.479676], [3.373469, 1.951572, 14.577424], [5.614112, 3.245251, 13.626086], [3.373487, 4.538876, 12.730171], [3.373558, 1.951521, 11.828872], [5.614171, 3.245217, 10.878929], [1.132883, 0.657861, 9.97763], [3.373617, 1.951486, 9.081715], [5.614261, 3.245165, 8.130377], [1.132911, 0.657844, 7.228125], [3.373575, 1.951511, 6.47027], [5.61413, 5.832555, 17.48807], [7.854853, 7.126187, 18.728719], [10.09558, 8.419817, 19.471028], [5.614233, 5.832495, 20.388191], [7.854842, 7.126193, 21.335154], [10.095566, 8.419825, 22.244527], [3.373523, 4.538855, 0.463274], [5.614247, 5.832487, 1.372647], [7.854857, 7.126185, 2.31961], [3.373509, 4.538863, 3.236773], [5.614236, 5.832494, 3.979082], [7.85496, 7.126125, 5.219731], [7.854835, 7.126198, 16.237531], [5.614138, 8.419864, 15.479676], [5.614149, 5.832544, 14.577424], [7.854792, 7.126222, 13.626086], [5.614167, 8.419848, 12.730171], [5.614238, 5.832492, 11.828872], [7.854851, 7.126188, 10.878929], [3.373563, 4.538832, 9.97763], [5.614297, 5.832458, 9.081715], [7.854941, 7.126136, 8.130377], [3.373591, 4.538816, 7.228125], [5.614255, 5.832483, 6.47027], [-1.10791, 1.951583, 17.48807], [1.132813, 3.245215, 18.728719], [3.37354, 4.538845, 19.471028], [-1.107807, 1.951524, 20.388191], [1.132802, 3.245222, 21.335154], [3.373526, 4.538853, 22.244527], [5.614203, 0.657884, 0.463274], [7.854927, 1.951516, 1.372647], [10.095537, 3.245213, 2.31961], [5.614189, 0.657892, 3.236773], [7.854916, 1.951522, 3.979082], [10.09564, 3.245154, 5.219731], [1.132795, 3.245226, 16.237531], [7.854818, 4.538893, 15.479676], [7.854829, 1.951572, 14.577424], [1.132752, 3.245251, 13.626086], [7.854847, 4.538876, 12.730171], [7.854918, 1.951521, 11.828872], [1.132811, 3.245217, 10.878929], [5.614243, 0.657861, 9.97763], [7.854977, 1.951486, 9.081715], [1.132901, 3.245165, 8.130377], [5.614271, 0.657844, 7.228125], [7.854935, 1.951511, 6.47027], [1.13277, 5.832555, 17.48807], [3.373493, 7.126187, 18.728719], [5.61422, 8.419817, 19.471028], [1.132873, 5.832495, 20.388191], [3.373482, 7.126193, 21.335154], [5.614206, 8.419825, 22.244527], [7.854883, 4.538855, 0.463274], [10.095607, 5.832487, 1.372647], [12.336217, 7.126185, 2.31961], [7.854869, 4.538863, 3.236773], [10.095596, 5.832494, 3.979082], [12.33632, 7.126125, 5.219731], [3.373475, 7.126198, 16.237531], [10.095498, 8.419864, 15.479676], [10.095509, 5.832544, 14.577424], [3.373432, 7.126222, 13.626086], [10.095527, 8.419848, 12.730171], [10.095598, 5.832492, 11.828872], [3.373491, 7.126188, 10.878929], [7.854923, 4.538832, 9.97763], [10.095657, 5.832458, 9.081715], [3.373581, 7.126136, 8.130377], [7.854951, 4.538816, 7.228125], [10.095615, 5.832483, 6.47027]]}}, {"cell": "Σ3(111) tilt boundary with one Ca", "site": "in place of one W, 0.0 Å from site 3, 14 neighbours at 2.96–3.29 Å and the next at 4.48", "energy_from_the_grain_eV": -1.712, "k_mesh": [5, 5, 2], "energy_eV": -989540.5528864765, "stress_GPa": [[1.8631, 0.001, -0.0001], [0.001, 1.8643, 0.0], [-0.0001, 0.0, -1.2796]], "total_site_moment_bohr_magnetons": 0.0, "start_made_by": "relaxation in the learned potential PET-OMat", "start_angstrom": {"symbols": ["W", "W", "W", "W", "W", "W", "W", "W", "W", "W", "W", "W", "W", "W", "W", "W", "W", "W", "W", "W", "W", "W", "W", "W", "W", "W", "W", "W", "W", "W", "W", "W", "W", "W", "W", "W", "W", "W", "W", "W", "W", "W", "W", "W", "W", "W", "W", "W", "W", "W", "W", "W", "W", "W", "W", "W", "W", "W", "W", "Ca", "W", "W", "W", "W", "W", "W", "W", "W", "W", "W", "W", "W", "W", "W", "W", "W", "W", "W", "W", "W", "W", "W", "W", "W", "W", "W", "W", "W", "W", "W", "W", "W", "W", "W", "W", "W"], "cell": [[8.96272, 0.0, 0.0], [4.48136, 7.761943, 0.0], [-2.24068, 1.293657, 22.683283]], "positions": [[3.374809, 1.95524, 17.489777], [5.61557, 3.248783, 18.726925], [7.856005, 4.542648, 19.45926], [3.374919, 1.955178, 20.377399], [5.614871, 3.248768, 21.323883], [7.855965, 4.542671, 22.232902], [1.134037, 0.659679, 0.440184], [3.382807, 1.950623, 1.352989], [5.615263, 3.267434, 2.283345], [1.133718, 0.6569, 3.211305], [3.447195, 1.913448, 3.957791], [5.616643, 3.278533, 5.223788], [5.614276, 3.24971, 16.243093], [3.373876, 4.543255, 15.492359], [3.374381, 1.955486, 14.59291], [5.614818, 3.249438, 13.641638], [3.372778, 4.541927, 12.748826], [3.375226, 1.955, 11.850633], [5.615062, 3.252615, 10.904774], [1.133766, 0.659919, 10.009297], [3.382759, 1.950649, 9.111077], [5.614934, 3.267354, 8.17617], [1.132973, 0.656589, 7.263729], [3.444738, 1.914867, 6.500331], [5.615411, 5.836257, 17.490291], [7.856308, 7.129855, 18.726925], [10.096885, 8.423505, 19.461272], [5.617142, 5.835257, 20.378568], [7.855973, 7.130468, 21.323883], [10.099687, 8.421887, 22.226956], [3.376412, 4.543586, 0.440184], [5.615267, 5.83634, 1.361238], [7.840002, 7.120797, 2.283345], [3.378659, 4.545252, 3.211305], [5.615883, 5.835985, 3.981269], [7.831081, 7.114051, 5.223788], [7.854859, 7.130514, 16.243093], [5.614415, 8.423984, 15.492359], [5.614827, 5.836594, 14.592362], [7.855366, 7.130179, 13.641638], [5.615017, 8.4256, 12.748826], [5.615172, 5.836395, 11.851705], [7.852736, 7.12838, 10.904774], [3.376068, 4.5437, 10.009297], [5.615119, 5.836425, 9.102884], [7.839909, 7.121121, 8.17617], [3.378555, 4.546052, 7.263729], [5.614582, 5.836735, 6.478354], [-1.106506, 1.955151, 17.490124], [1.134292, 3.248802, 18.726479], [3.374636, 4.542862, 19.461107], [-1.106459, 1.956953, 20.378586], [1.134237, 3.248836, 21.3237], [3.374806, 4.545786, 22.226855], [5.615453, 0.661604, 0.443438], [7.847477, 1.95064, 1.353282], [10.096909, 3.248862, 2.258798], [5.615168, 0.661769, 3.231817], [7.784524, 1.913134, 3.958498], [10.09631, 3.249209, 5.223944], [1.133093, 3.249496, 16.242231], [7.854959, 4.543253, 15.492486], [7.855279, 1.955554, 14.592979], [1.133452, 3.249289, 13.641955], [7.857304, 4.5419, 12.748971], [7.855089, 1.954934, 11.850771], [1.13361, 3.249197, 10.898032], [5.61504, 0.661842, 10.005074], [7.847076, 1.950627, 9.111132], [1.133679, 3.249158, 8.200372], [5.613937, 0.662478, 7.239013], [7.784897, 1.914752, 6.50072], [1.134228, 5.836217, 17.490124], [3.374933, 7.129797, 18.726907], [5.615136, 8.423521, 19.461107], [1.132692, 5.835276, 20.378586], [3.374612, 7.129982, 21.322941], [5.612688, 8.421912, 22.226855], [7.854116, 4.54374, 0.440258], [10.096487, 5.84604, 1.353282], [12.353516, 7.120639, 2.283329], [7.852043, 4.544936, 3.211515], [10.097491, 5.919311, 3.958498], [12.363877, 7.114657, 5.223863], [3.373886, 7.130402, 16.242953], [10.095813, 8.424124, 15.492301], [10.096132, 5.836825, 14.592979], [3.374313, 7.130155, 13.641723], [10.096422, 8.423773, 12.749769], [10.096574, 5.8373, 11.850771], [3.377539, 7.128293, 10.90467], [7.853999, 4.543807, 10.009378], [10.096296, 5.846392, 9.111132], [3.389751, 7.121242, 8.176303], [7.850492, 4.545832, 7.264315], [10.096277, 5.918179, 6.50072]]}, "relaxed_by_dft_angstrom": {"symbols": ["W", "W", "W", "W", "W", "W", "W", "W", "W", "W", "W", "W", "W", "W", "W", "W", "W", "W", "W", "W", "W", "W", "W", "W", "W", "W", "W", "W", "W", "W", "W", "W", "W", "W", "W", "W", "W", "W", "W", "W", "W", "W", "W", "W", "W", "W", "W", "W", "W", "W", "W", "W", "W", "W", "W", "W", "W", "W", "W", "Ca", "W", "W", "W", "W", "W", "W", "W", "W", "W", "W", "W", "W", "W", "W", "W", "W", "W", "W", "W", "W", "W", "W", "W", "W", "W", "W", "W", "W", "W", "W", "W", "W", "W", "W", "W", "W"], "cell": [[8.96272, 0.0, 0.0], [4.48136, 7.761943, 0.0], [-2.24068, 1.293657, 22.683283]], "positions": [[3.374548, 1.955391, 17.492784], [5.614829, 3.247822, 18.724038], [7.856106, 4.542591, 19.454737], [3.374847, 1.955218, 20.370547], [5.612258, 3.246983, 21.320428], [7.856283, 4.542488, 22.227402], [1.134176, 0.661528, 0.43645], [3.384443, 1.949678, 1.343589], [5.615416, 3.273751, 2.277666], [1.134083, 0.659991, 3.202589], [3.457384, 1.907566, 3.951008], [5.615358, 3.290916, 5.22275], [5.616006, 3.251039, 16.244626], [3.374516, 4.543455, 15.501188], [3.375145, 1.955046, 14.599062], [5.614623, 3.250202, 13.645227], [3.371274, 4.540992, 12.756188], [3.37632, 1.954368, 11.85505], [5.614831, 3.253038, 10.914248], [1.133428, 0.661928, 10.01223], [3.384963, 1.949378, 9.118352], [5.614803, 3.272761, 8.182372], [1.133508, 0.659985, 7.26723], [3.455556, 1.908621, 6.505351], [5.614509, 5.836778, 17.487817], [7.85677, 7.130978, 18.724038], [10.097765, 8.422997, 19.454458], [5.618804, 5.834297, 20.368944], [7.856211, 7.133624, 21.320428], [10.100049, 8.421678, 22.216547], [3.37488, 4.542541, 0.43645], [5.615437, 5.836242, 1.356083], [7.834609, 7.117505, 2.277666], [3.376165, 4.54339, 3.202589], [5.615435, 5.836243, 3.976172], [7.819715, 7.108973, 5.22275], [7.854572, 7.12835, 16.244626], [5.614563, 8.42333, 15.501188], [5.614638, 5.836703, 14.590781], [7.854606, 7.129966, 13.645227], [5.615074, 8.427369, 12.756188], [5.614812, 5.836603, 11.851831], [7.852254, 7.128369, 10.914248], [3.37416, 4.542988, 10.01223], [5.61481, 5.836603, 9.10687], [7.835159, 7.118531, 8.182372], [3.375883, 4.543891, 7.26723], [5.614959, 5.836518, 6.481275], [-1.107067, 1.954797, 17.491069], [1.134895, 3.248455, 18.722219], [3.37499, 4.543519, 19.453797], [-1.106306, 1.958818, 20.368895], [1.137394, 3.247012, 21.319925], [3.374872, 4.546163, 22.216345], [5.615551, 0.661547, 0.439166], [7.846691, 1.949676, 1.343579], [10.096897, 3.24887, 2.266614], [5.615449, 0.661606, 3.200995], [7.773523, 1.907722, 3.950945], [10.096318, 3.249204, 5.231095], [1.132292, 3.249958, 16.24257], [7.855229, 4.543097, 15.499489], [7.854476, 1.954807, 14.596569], [1.133666, 3.249165, 13.644281], [7.858404, 4.541264, 12.755501], [7.853309, 1.954325, 11.854977], [1.13336, 3.249341, 10.905128], [5.614892, 0.661928, 10.012316], [7.844752, 1.949227, 9.118337], [1.133589, 3.249209, 8.195192], [5.614827, 0.661965, 7.268071], [7.774219, 1.908537, 6.505451], [1.134255, 5.83688, 17.491069], [3.374384, 7.130114, 18.728593], [5.614744, 8.422887, 19.453797], [1.131153, 5.83421, 20.368895], [3.374763, 7.129895, 21.322935], [5.612395, 8.421667, 22.216345], [7.856146, 4.542568, 0.436579], [10.096929, 5.847202, 1.343579], [12.35913, 7.117398, 2.277853], [7.854583, 4.54347, 3.202168], [10.096678, 5.931544, 3.950945], [12.373124, 7.109318, 5.223059], [3.375084, 7.12971, 16.247939], [10.096563, 8.423691, 15.499865], [10.096378, 5.837894, 14.596569], [3.374989, 7.129765, 13.646318], [10.095935, 8.424054, 12.756086], [10.096212, 5.839146, 11.854977], [3.377371, 7.12839, 10.914666], [7.85555, 4.542912, 10.01215], [10.096348, 5.849105, 9.118337], [3.394535, 7.11848, 8.182375], [7.853968, 4.543825, 7.267048], [10.09632, 5.930534, 6.505451]]}}, {"cell": "Σ3(111) tilt boundary with one Ca", "site": "in place of one W, 0.6 Å from site 2, 17 neighbours at 2.75–3.67 Å and the next at 4.53", "energy_from_the_grain_eV": -1.513, "k_mesh": [5, 5, 2], "energy_eV": -989540.3870475986, "stress_GPa": [[1.7986, 0.0003, -0.0017], [0.0003, 1.7989, 0.001], [-0.0017, 0.001, -0.1813]], "total_site_moment_bohr_magnetons": 0.0, "start_made_by": "relaxation in the learned potential PET-OMat", "start_angstrom": {"symbols": ["W", "W", "W", "W", "W", "W", "W", "W", "W", "Ca", "W", "W", "W", "W", "W", "W", "W", "W", "W", "W", "W", "W", "W", "W", "W", "W", "W", "W", "W", "W", "W", "W", "W", "W", "W", "W", "W", "W", "W", "W", "W", "W", "W", "W", "W", "W", "W", "W", "W", "W", "W", "W", "W", "W", "W", "W", "W", "W", "W", "W", "W", "W", "W", "W", "W", "W", "W", "W", "W", "W", "W", "W", "W", "W", "W", "W", "W", "W", "W", "W", "W", "W", "W", "W", "W", "W", "W", "W", "W", "W", "W", "W", "W", "W", "W", "W"], "cell": [[8.96272, 0.0, 0.0], [4.48136, 7.761943, 0.0], [-2.24068, 1.293657, 22.683283]], "positions": [[3.375142, 1.954711, 17.486562], [5.621566, 3.245388, 18.725842], [7.857155, 4.540571, 19.471141], [3.376153, 1.958145, 20.38156], [5.616306, 3.248426, 21.329138], [7.857332, 4.544505, 22.241886], [1.135576, 0.660747, 0.463987], [3.353869, 1.942216, 1.37727], [5.616632, 3.248237, 2.246321], [1.135486, 0.6608, 3.807132], [3.500661, 2.025926, 3.988043], [5.616376, 3.248385, 5.166571], [5.613089, 3.250283, 16.236383], [3.373102, 4.54354, 15.4803], [3.373272, 1.955947, 14.578985], [5.613787, 3.249881, 13.626065], [3.373767, 4.543156, 12.731809], [3.373733, 1.956227, 11.83169], [5.613922, 3.249802, 10.877371], [1.132538, 0.662501, 9.990573], [3.372124, 1.955587, 9.083743], [5.613978, 3.24977, 8.105715], [1.132252, 0.662665, 7.249519], [3.340299, 1.937849, 6.470521], [5.616113, 5.836188, 17.486562], [7.857296, 7.129218, 18.727665], [10.099059, 8.423662, 19.471141], [5.613646, 5.833595, 20.38156], [7.857288, 7.129222, 21.329524], [10.09574, 8.421543, 22.241886], [3.377912, 4.540763, 0.437959], [5.616298, 5.860858, 1.37727], [7.889382, 7.110694, 2.315979], [3.368803, 4.546021, 3.209973], [5.617199, 5.691878, 3.988043], [7.934258, 7.084784, 5.235477], [7.85422, 7.130994, 16.238032], [5.613223, 8.424834, 15.481553], [5.614108, 5.83719, 14.578985], [7.854733, 7.130698, 13.628334], [5.61389, 8.424449, 12.733912], [5.614097, 5.83665, 11.83169], [7.85567, 7.130157, 10.883464], [3.377774, 4.540843, 9.980296], [5.613845, 5.838362, 9.083743], [7.858733, 7.128388, 8.147559], [3.379408, 4.539899, 7.230568], [5.613295, 5.874794, 6.470521], [-1.10635, 1.955123, 17.49145], [1.130491, 3.245407, 18.726215], [3.3758, 4.541981, 19.457539], [-1.105325, 1.954533, 20.405352], [1.135174, 3.248389, 21.329223], [3.376158, 4.541774, 22.23717], [5.616821, 0.662981, 0.437826], [7.8793, 1.941885, 1.377616], [10.098001, 3.284926, 2.317406], [5.616626, 0.652867, 3.209099], [7.733554, 2.026032, 3.987893], [10.097021, 3.33913, 5.235807], [1.132783, 3.250334, 16.236992], [7.854071, 4.543163, 15.480981], [7.85446, 1.956226, 14.579012], [1.132467, 3.250241, 13.628093], [7.854205, 4.543116, 12.732063], [7.854376, 1.956276, 11.83187], [1.132596, 3.251005, 10.883347], [5.613954, 0.66771, 9.980453], [7.855689, 1.955516, 9.083803], [1.132386, 3.254827, 8.147524], [5.613258, 0.670825, 7.230525], [7.887336, 1.937246, 6.47078], [1.133884, 5.836353, 17.486566], [3.376012, 7.134764, 18.726215], [5.615348, 8.423606, 19.471313], [1.138561, 5.833653, 20.381557], [3.375772, 7.129217, 21.329223], [5.619164, 8.421404, 22.24193], [7.855624, 4.540702, 0.437826], [10.098225, 5.835417, 1.368831], [12.306903, 7.110857, 2.317406], [7.864285, 4.545927, 3.209099], [10.09756, 5.835802, 3.993487], [12.259471, 7.084603, 5.235807], [3.372892, 7.130316, 16.236992], [10.095273, 8.425038, 15.480981], [10.09494, 5.837314, 14.579715], [3.372815, 7.130636, 13.628093], [10.095381, 8.424947, 12.732063], [10.095376, 5.837062, 11.832911], [3.372217, 7.130142, 10.883347], [7.850095, 4.54082, 9.980453], [10.095199, 5.837164, 9.089389], [3.368803, 7.128414, 8.147524], [7.847048, 4.539864, 7.230525], [10.094485, 5.837576, 6.484127]]}, "relaxed_by_dft_angstrom": {"symbols": ["W", "W", "W", "W", "W", "W", "W", "W", "W", "Ca", "W", "W", "W", "W", "W", "W", "W", "W", "W", "W", "W", "W", "W", "W", "W", "W", "W", "W", "W", "W", "W", "W", "W", "W", "W", "W", "W", "W", "W", "W", "W", "W", "W", "W", "W", "W", "W", "W", "W", "W", "W", "W", "W", "W", "W", "W", "W", "W", "W", "W", "W", "W", "W", "W", "W", "W", "W", "W", "W", "W", "W", "W", "W", "W", "W", "W", "W", "W", "W", "W", "W", "W", "W", "W", "W", "W", "W", "W", "W", "W", "W", "W", "W", "W", "W", "W"], "cell": [[8.96272, 0.0, 0.0], [4.48136, 7.761943, 0.0], [-2.24068, 1.293657, 22.683283]], "positions": [[3.374489, 1.95301, 17.48623], [5.627418, 3.24201, 18.720033], [7.857286, 4.543488, 19.477281], [3.375868, 1.959428, 20.369769], [5.61602, 3.24859, 21.328924], [7.857098, 4.543724, 22.231474], [1.135016, 0.661071, 0.466245], [3.349628, 1.939648, 1.369907], [5.61641, 3.248365, 2.227656], [1.134674, 0.661268, 3.823796], [3.51193, 2.033248, 3.987548], [5.615309, 3.249001, 5.127472], [5.609634, 3.252277, 16.23601], [3.374199, 4.542907, 15.480506], [3.373529, 1.955293, 14.581049], [5.61383, 3.249855, 13.624826], [3.373099, 4.543541, 12.735597], [3.373688, 1.95571, 11.834046], [5.613991, 3.249762, 10.886247], [1.132666, 0.662427, 9.993546], [3.374724, 1.956706, 9.091465], [5.614009, 3.249752, 8.094443], [1.132569, 0.662483, 7.269663], [3.333523, 1.932757, 6.475216], [5.61726, 5.837604, 17.48623], [7.857047, 7.129362, 18.722606], [10.096599, 8.422092, 19.477281], [5.612392, 5.8332, 20.369769], [7.857048, 7.129361, 21.32946], [10.0963, 8.422137, 22.231474], [3.378632, 4.540347, 0.436736], [5.616402, 5.865815, 1.369907], [7.889761, 7.110474, 2.318487], [3.362388, 4.549726, 3.184697], [5.616493, 5.678458, 3.987548], [7.934477, 7.084658, 5.246076], [7.854984, 7.130553, 16.236602], [5.612287, 8.425374, 15.486244], [5.614803, 5.837293, 14.581049], [7.855279, 7.130383, 13.631549], [5.61324, 8.424824, 12.73777], [5.614521, 5.836947, 11.834046], [7.856482, 7.129688, 10.89047], [3.381837, 4.538497, 9.981732], [5.614177, 5.835552, 9.091465], [7.861136, 7.127001, 8.159249], [3.378576, 4.540379, 7.236402], [5.614317, 5.883207, 6.475216], [-1.106973, 1.955483, 17.506773], [1.123954, 3.241729, 18.720543], [3.375521, 4.542143, 19.447861], [-1.105383, 1.954565, 20.398072], [1.135478, 3.248489, 21.32927], [3.375871, 4.541941, 22.223194], [5.616543, 0.66432, 0.436728], [7.88328, 1.939588, 1.369794], [10.097654, 3.286138, 2.318518], [5.616191, 0.645868, 3.184543], [7.720386, 2.033635, 3.987483], [10.096406, 3.33986, 5.24563], [1.137385, 3.252771, 16.23675], [7.854174, 4.541015, 15.484736], [7.854539, 1.956181, 14.586912], [1.132874, 3.250496, 13.628995], [7.85486, 4.542588, 12.736789], [7.854265, 1.956339, 11.834707], [1.132715, 3.25189, 10.890734], [5.614114, 0.672096, 9.981641], [7.853676, 1.95668, 9.091952], [1.132915, 3.257162, 8.159212], [5.614416, 0.667965, 7.237382], [7.895055, 1.932789, 6.474793], [1.131634, 5.837652, 17.484946], [3.375929, 7.142264, 18.720543], [5.617622, 8.422294, 19.477516], [1.139387, 5.833176, 20.369683], [3.375837, 7.128904, 21.32927], [5.618014, 8.422068, 22.231865], [7.854325, 4.540273, 0.436728], [10.097843, 5.835638, 1.356481], [12.30568, 7.110551, 2.318518], [7.870129, 4.549804, 3.184543], [10.097647, 5.835751, 3.997578], [12.258531, 7.084771, 5.24563], [3.373082, 7.125112, 16.23675], [10.097184, 8.426023, 15.484736], [10.094482, 5.837578, 14.5812], [3.372797, 7.130155, 13.628995], [10.096166, 8.424643, 12.736789], [10.094981, 5.83729, 11.831462], [3.37151, 7.129597, 10.890734], [7.846377, 4.538489, 9.981641], [10.095521, 5.836978, 9.096912], [3.367045, 7.126787, 8.159212], [7.850105, 4.540292, 7.237382], [10.095508, 5.836985, 6.490107]]}}, {"cell": "clean Σ5(310) tilt boundary", "k_mesh": [4, 3, 2], "energy_eV": -1122879.6833611936, "stress_GPa": [[5.3505, -0.0, -0.0], [-0.0, 3.3657, -0.0], [-0.0, -0.0, 0.2856]], "total_site_moment_bohr_magnetons": 0.0, "start_made_by": "relaxation in the learned potential PET-OMat", "start_angstrom": {"symbols": ["W", "W", "W", "W", "W", "W", "W", "W", "W", "W", "W", "W", "W", "W", "W", "W", "W", "W", "W", "W", "W", "W", "W", "W", "W", "W", "W", "W", "W", "W", "W", "W", "W", "W", "W", "W", "W", "W", "W", "W", "W", "W", "W", "W", "W", "W", "W", "W", "W", "W", "W", "W", "W", "W", "W", "W", "W", "W", "W", "W", "W", "W", "W", "W", "W", "W", "W", "W", "W", "W", "W", "W", "W", "W", "W", "W", "W", "W", "W", "W", "W", "W", "W", "W", "W", "W", "W", "W", "W", "W", "W", "W", "W", "W", "W", "W", "W", "W", "W", "W", "W", "W", "W", "W", "W", "W", "W", "W"], "cell": [[9.5064, 0.0, 0.0], [0.0, 10.020625, -0.0], [0.0, 0.0, 18.675206]], "positions": [[2.373036, 4.049415, 14.532093], [3.667235, 2.016267, 15.774028], [3.725442, 5.015273, 16.673245], [2.123932, 3.023642, 17.701114], [0.545757, 0.999343, 0.038928], [3.714557, 4.023416, 1.012449], [2.123932, 1.999118, 2.02547], [2.141042, 5.017799, 3.053339], [3.667235, 3.006492, 3.952556], [1.078836, 2.016267, 13.290159], [2.605029, 0.00496, 12.390942], [2.622139, 3.023642, 11.363073], [1.031514, 0.999343, 10.350052], [8.953514, 9.033728, 9.376531], [2.622139, 1.999118, 8.363511], [1.020629, 0.007487, 7.335642], [1.078836, 3.006492, 6.436425], [2.373036, 0.973344, 5.19449], [3.957436, 9.059728, 14.532093], [5.251635, 7.02658, 15.774028], [5.309842, 0.00496, 16.673245], [3.708332, 8.033954, 17.701114], [2.130157, 6.009656, 0.038928], [5.298957, 9.033728, 1.012449], [3.708332, 7.00943, 2.02547], [3.725442, 0.007487, 3.053339], [5.251635, 8.016805, 3.952556], [2.663236, 7.02658, 13.290159], [4.189429, 5.015273, 12.390942], [4.206539, 8.033954, 11.363073], [2.615914, 6.009656, 10.350052], [1.031514, 4.023416, 9.376531], [4.206539, 7.00943, 8.363511], [2.605029, 5.017799, 7.335642], [2.663236, 8.016805, 6.436425], [3.957436, 5.983657, 5.19449], [5.541836, 4.049415, 14.532093], [6.836035, 2.016267, 15.774028], [6.894242, 5.015273, 16.673245], [5.292732, 3.023642, 17.701114], [3.714557, 0.999343, 0.038928], [6.883357, 4.023416, 1.012449], [5.292732, 1.999118, 2.02547], [5.309842, 5.017799, 3.053339], [6.836035, 3.006492, 3.952556], [4.247636, 2.016267, 13.290159], [5.773829, 0.00496, 12.390942], [5.790939, 3.023642, 11.363073], [4.200314, 0.999343, 10.350052], [2.615914, 9.033728, 9.376531], [5.790939, 1.999118, 8.363511], [4.189429, 0.007487, 7.335642], [4.247636, 3.006492, 6.436425], [5.541836, 0.973344, 5.19449], [7.126236, 9.059728, 14.532093], [8.420435, 7.02658, 15.774028], [8.478642, 0.00496, 16.673245], [6.877132, 8.033954, 17.701114], [5.298957, 6.009656, 0.038928], [8.467757, 9.033728, 1.012449], [6.877132, 7.00943, 2.02547], [6.894242, 0.007487, 3.053339], [8.420435, 8.016805, 3.952556], [5.832036, 7.02658, 13.290159], [7.358229, 5.015273, 12.390942], [7.375339, 8.033954, 11.363073], [5.784714, 6.009656, 10.350052], [4.200314, 4.023416, 9.376531], [7.375339, 7.00943, 8.363511], [5.773829, 5.017799, 7.335642], [5.832036, 8.016805, 6.436425], [7.126236, 5.983657, 5.19449], [8.710636, 4.049415, 14.532093], [0.498435, 2.016267, 15.774028], [0.556642, 5.015273, 16.673245], [8.461532, 3.023642, 17.701114], [6.883357, 0.999343, 0.038928], [0.545757, 4.023416, 1.012449], [8.461532, 1.999118, 2.02547], [8.478642, 5.017799, 3.053339], [0.498435, 3.006492, 3.952556], [7.416436, 2.016267, 13.290159], [8.942629, 0.00496, 12.390942], [8.959739, 3.023642, 11.363073], [7.369114, 0.999343, 10.350052], [5.784714, 9.033728, 9.376531], [8.959739, 1.999118, 8.363511], [7.358229, 0.007487, 7.335642], [7.416436, 3.006492, 6.436425], [8.710636, 0.973344, 5.19449], [0.788636, 9.059728, 14.532093], [2.082835, 7.02658, 15.774028], [2.141042, 0.00496, 16.673245], [0.539532, 8.033954, 17.701114], [8.467757, 6.009656, 0.038928], [2.130157, 9.033728, 1.012449], [0.539532, 7.00943, 2.02547], [0.556642, 0.007487, 3.053339], [2.082835, 8.016805, 3.952556], [9.000836, 7.02658, 13.290159], [1.020629, 5.015273, 12.390942], [1.037739, 8.033954, 11.363073], [8.953514, 6.009656, 10.350052], [7.369114, 4.023416, 9.376531], [1.037739, 7.00943, 8.363511], [8.942629, 5.017799, 7.335642], [9.000836, 8.016805, 6.436425], [0.788636, 5.983657, 5.19449]]}, "relaxed_by_dft_angstrom": {"symbols": ["W", "W", "W", "W", "W", "W", "W", "W", "W", "W", "W", "W", "W", "W", "W", "W", "W", "W", "W", "W", "W", "W", "W", "W", "W", "W", "W", "W", "W", "W", "W", "W", "W", "W", "W", "W", "W", "W", "W", "W", "W", "W", "W", "W", "W", "W", "W", "W", "W", "W", "W", "W", "W", "W", "W", "W", "W", "W", "W", "W", "W", "W", "W", "W", "W", "W", "W", "W", "W", "W", "W", "W", "W", "W", "W", "W", "W", "W", "W", "W", "W", "W", "W", "W", "W", "W", "W", "W", "W", "W", "W", "W", "W", "W", "W", "W", "W", "W", "W", "W", "W", "W", "W", "W", "W", "W", "W", "W"], "cell": [[9.5064, 0.0, 0.0], [0.0, 10.020625, 0.0], [0.0, 0.0, 18.675206]], "positions": [[2.373036, 4.037517, 14.532093], [3.594431, 2.003115, 15.765223], [3.662428, 5.007804, 16.67887], [2.076861, 3.022158, 17.704202], [0.490946, 1.002311, 0.036377], [3.659746, 4.020448, 1.015001], [2.076861, 2.000601, 2.022382], [2.078028, 5.025268, 3.047714], [3.594431, 3.019645, 3.961361], [1.15164, 2.003115, 13.298964], [2.668043, -0.002508, 12.385317], [2.66921, 3.022158, 11.359985], [1.086325, 1.002311, 10.352604], [9.008325, 9.030761, 9.37398], [2.66921, 2.000601, 8.366599], [1.083643, 0.014955, 7.341267], [1.15164, 3.019645, 6.42762], [2.373036, 0.985242, 5.19449], [3.957436, 9.047829, 14.532093], [5.178831, 7.013427, 15.765223], [5.246828, -0.002508, 16.67887], [3.661261, 8.032471, 17.704202], [2.075346, 6.012623, 0.036377], [5.244146, 9.030761, 1.015001], [3.661261, 7.010914, 2.022382], [3.662428, 0.014955, 3.047714], [5.178831, 8.029957, 3.961361], [2.73604, 7.013427, 13.298964], [4.252443, 5.007804, 12.385317], [4.25361, 8.032471, 11.359985], [2.670725, 6.012623, 10.352604], [1.086325, 4.020448, 9.37398], [4.25361, 7.010914, 8.366599], [2.668043, 5.025268, 7.341267], [2.73604, 8.029957, 6.42762], [3.957436, 5.995555, 5.19449], [5.541836, 4.037517, 14.532093], [6.763231, 2.003115, 15.765223], [6.831228, 5.007804, 16.67887], [5.245661, 3.022158, 17.704202], [3.659746, 1.002311, 0.036377], [6.828546, 4.020448, 1.015001], [5.245661, 2.000601, 2.022382], [5.246828, 5.025268, 3.047714], [6.763231, 3.019645, 3.961361], [4.32044, 2.003115, 13.298964], [5.836843, -0.002508, 12.385317], [5.83801, 3.022158, 11.359985], [4.255125, 1.002311, 10.352604], [2.670725, 9.030761, 9.37398], [5.83801, 2.000601, 8.366599], [4.252443, 0.014955, 7.341267], [4.32044, 3.019645, 6.42762], [5.541836, 0.985242, 5.19449], [7.126236, 9.047829, 14.532093], [8.347631, 7.013427, 15.765223], [8.415628, -0.002508, 16.67887], [6.830061, 8.032471, 17.704202], [5.244146, 6.012623, 0.036377], [8.412946, 9.030761, 1.015001], [6.830061, 7.010914, 2.022382], [6.831228, 0.014955, 3.047714], [8.347631, 8.029957, 3.961361], [5.90484, 7.013427, 13.298964], [7.421243, 5.007804, 12.385317], [7.42241, 8.032471, 11.359985], [5.839525, 6.012623, 10.352604], [4.255125, 4.020448, 9.37398], [7.42241, 7.010914, 8.366599], [5.836843, 5.025268, 7.341267], [5.90484, 8.029957, 6.42762], [7.126236, 5.995555, 5.19449], [8.710636, 4.037517, 14.532093], [0.425631, 2.003115, 15.765223], [0.493628, 5.007804, 16.67887], [8.414461, 3.022158, 17.704202], [6.828546, 1.002311, 0.036377], [0.490946, 4.020448, 1.015001], [8.414461, 2.000601, 2.022382], [8.415628, 5.025268, 3.047714], [0.425631, 3.019645, 3.961361], [7.48924, 2.003115, 13.298964], [9.005643, -0.002508, 12.385317], [9.00681, 3.022158, 11.359985], [7.423925, 1.002311, 10.352604], [5.839525, 9.030761, 9.37398], [9.00681, 2.000601, 8.366599], [7.421243, 0.014955, 7.341267], [7.48924, 3.019645, 6.42762], [8.710636, 0.985242, 5.19449], [0.788636, 9.047829, 14.532093], [2.010031, 7.013427, 15.765223], [2.078028, -0.002508, 16.67887], [0.492461, 8.032471, 17.704202], [8.412946, 6.012623, 0.036377], [2.075346, 9.030761, 1.015001], [0.492461, 7.010914, 2.022382], [0.493628, 0.014955, 3.047714], [2.010031, 8.029957, 3.961361], [9.07364, 7.013427, 13.298964], [1.083643, 5.007804, 12.385317], [1.08481, 8.032471, 11.359985], [9.008325, 6.012623, 10.352604], [7.423925, 4.020448, 9.37398], [1.08481, 7.010914, 8.366599], [9.005643, 5.025268, 7.341267], [9.07364, 8.029957, 6.42762], [0.788636, 5.995555, 5.19449]]}}, {"cell": "Σ5(310) tilt boundary with one Ca", "site": "in place of one W, 0.1 Å from site 2, 14 neighbours at 2.75–3.40 Å and the next at 4.13", "energy_from_the_grain_eV": -1.132, "k_mesh": [4, 3, 2], "energy_eV": -1114301.644230415, "stress_GPa": [[4.2829, 0.0, -0.02], [0.0, 2.3939, 0.0], [-0.02, 0.0, -1.0442]], "total_site_moment_bohr_magnetons": 0.0, "start_made_by": "relaxation in the learned potential PET-OMat", "start_angstrom": {"symbols": ["W", "W", "W", "W", "W", "W", "W", "W", "W", "W", "W", "W", "W", "W", "W", "W", "W", "W", "W", "W", "W", "W", "W", "W", "W", "W", "W", "W", "W", "W", "W", "W", "W", "W", "W", "W", "W", "W", "W", "W", "W", "W", "W", "W", "W", "W", "W", "W", "W", "W", "W", "W", "W", "W", "W", "W", "W", "W", "W", "W", "W", "W", "W", "W", "W", "W", "W", "W", "W", "W", "W", "Ca", "W", "W", "W", "W", "W", "W", "W", "W", "W", "W", "W", "W", "W", "W", "W", "W", "W", "W", "W", "W", "W", "W", "W", "W", "W", "W", "W", "W", "W", "W", "W", "W", "W", "W", "W", "W"], "cell": [[9.5064, 0.0, 0.0], [0.0, 10.020625, 0.0], [0.0, 0.0, 18.675206]], "positions": [[2.374177, 4.041752, 14.537868], [3.596544, 2.005737, 15.768861], [3.665642, 5.010201, 16.677737], [2.081606, 3.023684, 17.6968], [0.49869, 1.008331, 0.03685], [3.660392, 4.022267, 1.013519], [2.08213, 2.014997, 2.02348], [2.07819, 5.034254, 3.049252], [3.596186, 3.022053, 3.967142], [1.15181, 2.005737, 13.306876], [2.665401, 0.000277, 12.395834], [2.666747, 3.023684, 11.378937], [1.084627, 1.006841, 10.364713], [9.004992, 9.033403, 9.392228], [2.666223, 2.014997, 8.377051], [1.078946, 0.02077, 7.351387], [1.152168, 3.022053, 6.43339], [2.374177, 0.994756, 5.200265], [3.957402, 9.053105, 14.537127], [5.178809, 7.017816, 15.766551], [5.25019, 0.000641, 16.678578], [3.664965, 8.038076, 17.701564], [2.079955, 6.016662, 0.034173], [5.249761, 9.033403, 1.008303], [3.669185, 7.018556, 2.01399], [3.669408, 0.02077, 3.049143], [5.163921, 8.046702, 3.967826], [2.735077, 7.01735, 13.307501], [4.248586, 5.009993, 12.398744], [4.251084, 8.038491, 11.37452], [2.668398, 6.016662, 10.366358], [1.087961, 4.022267, 9.387013], [4.238752, 7.021008, 8.392506], [2.670164, 5.034254, 7.351279], [2.716864, 8.040893, 6.440758], [3.934993, 6.037469, 5.192521], [5.54141, 4.037032, 14.536808], [6.76609, 2.003936, 15.767953], [6.835536, 5.011309, 16.670178], [5.248021, 3.024134, 17.701734], [3.663726, 1.006841, 0.035819], [6.827647, 4.015305, 0.99066], [5.250772, 1.989499, 2.015664], [5.206542, 5.005521, 2.983435], [6.762305, 2.984156, 3.943788], [4.317957, 2.004967, 13.305781], [5.833281, 0.001255, 12.397816], [5.836678, 3.024, 11.374518], [4.249663, 1.008331, 10.363682], [2.665072, 9.036302, 9.386543], [5.834629, 1.986852, 8.384945], [4.242333, 0.026324, 7.350769], [4.335609, 3.037428, 6.431796], [5.536638, 0.982581, 5.194848], [7.127377, 9.054063, 14.537868], [8.350096, 7.018528, 15.763815], [8.421473, 0.001255, 16.677921], [6.834008, 8.035801, 17.702004], [5.248354, 6.019058, 0.018904], [8.420155, 9.03306, 1.003898], [6.838621, 7.014905, 2.014111], [6.83909, 0.00804, 3.045476], [8.430734, 8.080324, 3.922885], [5.904658, 7.018528, 13.311923], [7.419218, 5.011309, 12.405558], [7.420745, 8.035801, 11.373733], [5.838718, 6.021992, 10.390894], [4.256588, 4.024742, 9.388172], [7.416132, 7.014905, 8.38642], [5.812998, 5.008309, 7.469057], [5.82402, 8.080324, 6.477647], [7.127377, 5.851226, 5.200265], [8.713344, 4.037032, 14.538928], [0.430397, 2.004967, 15.769956], [0.499769, 5.009993, 16.676993], [8.418075, 3.024, 17.701218], [6.834138, 1.000403, 0.031623], [0.491765, 4.024742, 1.01236], [8.420124, 1.986852, 2.015586], [8.441756, 5.008309, 2.931474], [0.412745, 3.037428, 3.968736], [7.488664, 2.003936, 13.307785], [9.004564, 0.000641, 12.397159], [9.006732, 3.024134, 11.374003], [7.420615, 1.000403, 10.368908], [5.834598, 9.03306, 9.396634], [9.003981, 1.989499, 8.384866], [7.415664, 0.00804, 7.355055], [7.492449, 2.984156, 6.456743], [8.718116, 0.982581, 5.205682], [0.790952, 9.053105, 14.53861], [2.013277, 7.01735, 15.768236], [2.082953, 0.000277, 16.679903], [0.497269, 8.038491, 17.701217], [8.416035, 6.021992, 0.009637], [2.083281, 9.036302, 1.013989], [0.509601, 7.021008, 2.008024], [0.506022, 0.026324, 3.049762], [2.03149, 8.040893, 3.959774], [9.075945, 7.017816, 13.309186], [1.082712, 5.010201, 12.398], [1.083388, 8.038076, 11.374172], [9.006399, 6.019058, 10.381628], [7.427106, 4.015305, 9.409872], [1.079168, 7.018556, 8.38654], [9.048212, 5.005521, 7.417096], [9.090833, 8.046702, 6.432706], [0.813361, 6.037469, 5.20801]]}, "relaxed_by_dft_angstrom": {"symbols": ["W", "W", "W", "W", "W", "W", "W", "W", "W", "W", "W", "W", "W", "W", "W", "W", "W", "W", "W", "W", "W", "W", "W", "W", "W", "W", "W", "W", "W", "W", "W", "W", "W", "W", "W", "W", "W", "W", "W", "W", "W", "W", "W", "W", "W", "W", "W", "W", "W", "W", "W", "W", "W", "W", "W", "W", "W", "W", "W", "W", "W", "W", "W", "W", "W", "W", "W", "W", "W", "W", "W", "Ca", "W", "W", "W", "W", "W", "W", "W", "W", "W", "W", "W", "W", "W", "W", "W", "W", "W", "W", "W", "W", "W", "W", "W", "W", "W", "W", "W", "W", "W", "W", "W", "W", "W", "W", "W", "W"], "cell": [[9.5064, 0.0, 0.0], [0.0, 10.020625, 0.0], [0.0, 0.0, 18.675206]], "positions": [[2.374177, 4.046646, 14.537869], [3.583111, 2.005048, 15.766036], [3.659342, 5.007954, 16.682141], [2.071053, 3.023039, 17.696839], [0.487846, 1.009027, 0.038032], [3.650806, 4.02269, 1.018344], [2.068121, 2.011714, 2.027217], [2.069293, 5.037736, 3.053985], [3.585484, 3.02197, 3.968241], [1.165242, 2.005048, 13.309701], [2.675292, -0.001699, 12.396319], [2.6773, 3.023039, 11.378898], [1.095562, 1.006293, 10.363559], [9.015867, 9.031829, 9.393961], [2.680233, 2.011714, 8.373314], [1.089257, 0.019198, 7.352692], [1.162869, 3.02197, 6.43229], [2.374177, 0.991193, 5.200266], [3.95626, 9.04819, 14.536919], [5.169694, 7.015176, 15.765226], [5.239901, -0.000272, 16.67812], [3.654575, 8.037256, 17.701054], [2.068446, 6.016656, 0.033437], [5.238886, 9.031829, 1.00657], [3.654709, 7.016903, 2.013286], [3.659096, 0.019198, 3.047839], [5.155062, 8.046156, 3.971005], [2.742615, 7.014214, 13.307976], [4.254584, 5.008123, 12.395782], [4.261039, 8.038777, 11.375655], [2.679908, 6.016656, 10.367094], [1.097548, 4.02269, 9.382187], [4.254041, 7.020245, 8.388976], [2.679061, 5.037736, 7.346546], [2.735633, 8.043449, 6.43795], [3.922387, 6.02515, 5.194994], [5.541594, 4.038039, 14.534486], [6.752959, 2.003941, 15.766347], [6.828709, 5.010327, 16.671079], [5.237751, 3.022272, 17.701017], [3.652791, 1.006293, 0.036972], [6.817668, 4.013072, 0.991957], [5.237749, 1.986888, 2.015826], [5.208509, 5.012258, 2.994298], [6.750206, 2.984289, 3.941937], [4.329687, 2.005036, 13.306605], [5.841832, 0.000799, 12.399288], [5.848279, 3.024212, 11.376585], [4.260507, 1.009027, 10.362499], [2.676265, 9.033104, 9.386026], [5.845378, 1.988724, 8.385597], [4.253866, 0.026996, 7.353596], [4.352901, 3.048043, 6.424641], [5.532451, 0.979143, 5.193715], [7.127377, 9.046773, 14.537869], [8.340475, 7.019008, 15.763069], [8.412922, 0.000799, 16.676449], [6.823206, 8.037278, 17.698313], [5.238426, 6.019048, 0.02125], [8.409925, 9.033497, 1.000618], [6.823898, 7.015403, 2.014874], [6.828009, 0.013468, 3.047984], [8.415344, 8.096879, 3.920405], [5.914278, 7.019008, 13.312668], [7.426045, 5.010327, 12.404658], [7.431547, 8.037278, 11.377424], [5.852447, 6.024415, 10.390334], [4.266582, 4.025403, 9.385074], [7.430855, 7.015403, 8.385657], [5.82737, 5.009166, 7.471859], [5.83941, 8.096879, 6.480126], [7.127377, 5.857144, 5.200266], [8.71316, 4.038039, 14.541251], [0.418666, 2.005036, 15.769132], [0.49377, 5.008123, 16.679955], [8.406475, 3.024212, 17.699152], [6.822086, 0.999829, 0.031547], [0.481771, 4.025403, 1.015457], [8.409375, 1.988724, 2.014934], [8.427383, 5.009166, 2.928672], [0.395453, 3.048043, 3.97589], [7.501794, 2.003941, 13.30939], [9.014853, -0.000272, 12.397617], [9.017002, 3.022272, 11.37472], [7.432668, 0.999829, 10.368984], [5.844828, 9.033497, 9.399913], [9.017004, 1.986888, 8.384705], [7.426744, 0.013468, 7.352547], [7.504547, 2.984289, 6.458594], [8.722303, 0.979143, 5.206816], [0.792093, 9.04819, 14.538818], [2.005738, 7.014214, 15.767761], [2.073061, -0.001699, 16.679418], [0.487314, 8.038777, 17.700082], [8.402306, 6.024415, 0.010197], [2.072089, 9.033104, 1.014506], [0.494312, 7.020245, 2.011555], [0.494488, 0.026996, 3.046935], [2.01272, 8.043449, 3.962581], [9.085059, 7.015176, 13.310511], [1.089012, 5.007954, 12.393596], [1.093779, 8.037256, 11.374683], [9.016327, 6.019048, 10.379282], [7.437085, 4.013072, 9.408574], [1.093644, 7.016903, 8.387245], [9.046245, 5.012258, 7.406233], [9.099691, 8.046156, 6.429527], [0.825967, 6.02515, 5.205537]]}}, {"cell": "Σ5(310) tilt boundary with one Ca", "site": "in place of one W, 0.2 Å from site 1, with like sites only 2.57 Å apart, 13 neighbours at 2.56–3.34 Å and the next at 3.75", "energy_from_the_grain_eV": -0.823, "k_mesh": [4, 3, 2], "energy_eV": -1114301.3401857158, "stress_GPa": [[4.5378, 0.1832, -0.2038], [0.1832, 2.4852, 0.6715], [-0.2038, 0.6715, -0.8806]], "total_site_moment_bohr_magnetons": 0.0, "start_made_by": "relaxation in the learned potential PET-OMat", "start_angstrom": {"symbols": ["W", "W", "W", "W", "W", "W", "W", "W", "W", "W", "W", "W", "W", "W", "W", "W", "W", "W", "W", "W", "W", "W", "W", "W", "W", "W", "W", "W", "W", "W", "W", "W", "W", "W", "W", "W", "W", "W", "W", "W", "W", "W", "W", "W", "W", "W", "W", "W", "W", "W", "W", "W", "W", "W", "W", "W", "W", "W", "W", "W", "W", "W", "W", "W", "W", "W", "W", "W", "W", "W", "W", "W", "W", "W", "W", "W", "W", "W", "W", "W", "W", "W", "W", "W", "W", "W", "W", "W", "W", "W", "W", "Ca", "W", "W", "W", "W", "W", "W", "W", "W", "W", "W", "W", "W", "W", "W", "W", "W"], "cell": [[9.5064, 0.0, 0.0], [0.0, 10.020625, 0.0], [0.0, 0.0, 18.675206]], "positions": [[2.394359, 3.913891, 14.554775], [3.621668, 1.949188, 15.785767], [3.713663, 4.915094, 16.725699], [2.090867, 2.97978, 17.733219], [0.498625, 0.984289, 0.051441], [3.667088, 3.990385, 1.044776], [2.082049, 1.978763, 2.041716], [2.081894, 5.011991, 3.058023], [3.600438, 3.008862, 3.97343], [1.115244, 2.020837, 13.279705], [2.660714, 0.058027, 12.356193], [2.665565, 3.061842, 11.360696], [1.082248, 1.037109, 10.339232], [9.001133, 9.056667, 9.359711], [2.669799, 2.025747, 8.366786], [1.078157, 0.032584, 7.337901], [1.153233, 3.035879, 6.435847], [2.376068, 0.989504, 5.203352], [3.988611, 9.115436, 14.495963], [5.209656, 6.991662, 15.803987], [5.262137, -0.027692, 16.700213], [3.67945, 8.003567, 17.734296], [2.079622, 5.990196, 0.032849], [5.245583, 9.002839, 1.022941], [3.662973, 6.986363, 2.043096], [3.662969, -0.00089, 3.059949], [5.181673, 8.021205, 3.966383], [2.736701, 7.125895, 13.140795], [4.247316, 5.042194, 12.402447], [4.254774, 8.069145, 11.339693], [2.668123, 6.036569, 10.341658], [1.084568, 4.047927, 9.385033], [4.254876, 7.031095, 8.369452], [2.666621, 5.041508, 7.348094], [2.738133, 8.042502, 6.430393], [3.960284, 5.998182, 5.207478], [5.554454, 4.045268, 14.543882], [6.774486, 1.989869, 15.775871], [6.833461, 4.980712, 16.704532], [5.260996, 2.995473, 17.724993], [3.663428, 0.978354, 0.054614], [6.834265, 3.99765, 1.035789], [5.252037, 1.977042, 2.037445], [5.249832, 5.011108, 3.069978], [6.768976, 3.01073, 3.970025], [4.311514, 2.02023, 13.302459], [5.835873, 0.02964, 12.381864], [5.833954, 3.056064, 11.370834], [4.255727, 1.032107, 10.348817], [2.66992, 9.061964, 9.355605], [5.836922, 2.026017, 8.369229], [4.250166, 0.033494, 7.339952], [4.323105, 3.037503, 6.435399], [5.545112, 0.990938, 5.202035], [7.132189, 9.064103, 14.533975], [8.305692, 6.998695, 15.776148], [8.427725, -0.019217, 16.690624], [6.836355, 8.007888, 17.721471], [5.248283, 5.984995, 0.062264], [8.421381, 9.006396, 1.025058], [6.832661, 6.992344, 2.035567], [6.832584, 0.002035, 3.069922], [8.350517, 8.020757, 3.966573], [5.88866, 7.04535, 13.315192], [7.422434, 5.046581, 12.413442], [7.411773, 8.057923, 11.357949], [5.838906, 6.036649, 10.364312], [4.253365, 4.04606, 9.384412], [7.421188, 7.028683, 8.369298], [5.835975, 5.042708, 7.353141], [5.906611, 8.041781, 6.429501], [7.127507, 5.996844, 5.205854], [8.731105, 4.05638, 14.547865], [0.447524, 1.970564, 15.769257], [0.452335, 4.915166, 16.771548], [8.424392, 3.000052, 17.725065], [6.834535, 0.967417, 0.054706], [0.496391, 3.990292, 1.052866], [8.418738, 1.977935, 2.036512], [8.419676, 5.010572, 3.070329], [0.430086, 3.007255, 3.975026], [7.482121, 2.034363, 13.302399], [8.988336, 0.032667, 12.347672], [8.997892, 3.061883, 11.360888], [7.417249, 1.034035, 10.346678], [5.844369, 9.059078, 9.362296], [9.004195, 2.02517, 8.366136], [7.416733, 0.032119, 7.343413], [7.490707, 3.035388, 6.433546], [8.712301, 0.987516, 5.201433], [0.77092, 9.274032, 14.464552], [1.94204, 6.860407, 15.570425], [2.089792, -0.046602, 16.704941], [0.476577, 8.012166, 17.73812], [8.412412, 5.988648, 0.067012], [2.080915, 9.003032, 1.03249], [0.496503, 6.987607, 2.044545], [0.496573, -0.000234, 3.059639], [2.012397, 8.017852, 3.970818], [9.073738, 7.086613, 13.302766], [1.088953, 5.045095, 12.423939], [1.071851, 8.072725, 11.327571], [9.005999, 6.039496, 10.362798], [7.421367, 4.046259, 9.384956], [1.082814, 7.029373, 8.366339], [9.00288, 5.041696, 7.352671], [9.07423, 8.040198, 6.428546], [0.790333, 5.993371, 5.207223]]}, "relaxed_by_dft_angstrom": {"symbols": ["W", "W", "W", "W", "W", "W", "W", "W", "W", "W", "W", "W", "W", "W", "W", "W", "W", "W", "W", "W", "W", "W", "W", "W", "W", "W", "W", "W", "W", "W", "W", "W", "W", "W", "W", "W", "W", "W", "W", "W", "W", "W", "W", "W", "W", "W", "W", "W", "W", "W", "W", "W", "W", "W", "W", "W", "W", "W", "W", "W", "W", "W", "W", "W", "W", "W", "W", "W", "W", "W", "W", "W", "W", "W", "W", "W", "W", "W", "W", "W", "W", "W", "W", "W", "W", "W", "W", "W", "W", "W", "W", "Ca", "W", "W", "W", "W", "W", "W", "W", "W", "W", "W", "W", "W", "W", "W", "W", "W"], "cell": [[9.5064, 0.0, 0.0], [0.0, 10.020625, 0.0], [0.0, 0.0, 18.675206]], "positions": [[2.404425, 3.935451, 14.549795], [3.610604, 1.938375, 15.781401], [3.724357, 4.913505, 16.727507], [2.09054, 2.978562, 17.729481], [0.501085, 0.981309, 0.052501], [3.668128, 3.990358, 1.044653], [2.082487, 1.976873, 2.042238], [2.082275, 5.008045, 3.061186], [3.59879, 3.004264, 3.973616], [1.121914, 2.026241, 13.278335], [2.656322, 0.062152, 12.354868], [2.665158, 3.066285, 11.360206], [1.081301, 1.039232, 10.337066], [8.999301, 9.059115, 9.359403], [2.667833, 2.027966, 8.365869], [1.076535, 0.034681, 7.338594], [1.1519, 3.037424, 6.436838], [2.369941, 0.990491, 5.204789], [4.008537, 9.132428, 14.490739], [5.213329, 6.986493, 15.803505], [5.262058, -0.031469, 16.706808], [3.680733, 8.001778, 17.742562], [2.082777, 5.987118, 0.03488], [5.24696, 9.002315, 1.028315], [3.661969, 6.980548, 2.046682], [3.662582, -0.003261, 3.063383], [5.179557, 8.016994, 3.967708], [2.721797, 7.11816, 13.145662], [4.242439, 5.048574, 12.422005], [4.247551, 8.06944, 11.347227], [2.665213, 6.038763, 10.343366], [1.082393, 4.050193, 9.384556], [4.253701, 7.034845, 8.371378], [2.662111, 5.044032, 7.347684], [2.741531, 8.042975, 6.430936], [3.955214, 5.997296, 5.205293], [5.560838, 4.024779, 14.54096], [6.778472, 1.980106, 15.778822], [6.842393, 4.980308, 16.696925], [5.261247, 2.991798, 17.722937], [3.664624, 0.977069, 0.056818], [6.837466, 3.997277, 1.033131], [5.252958, 1.976104, 2.037533], [5.251084, 5.007095, 3.071419], [6.771021, 3.008178, 3.96519], [4.304843, 2.018629, 13.298003], [5.835953, 0.034981, 12.379576], [5.832295, 3.060049, 11.372996], [4.251864, 1.034069, 10.347648], [2.665824, 9.064032, 9.358935], [5.834762, 2.029197, 8.368975], [4.248839, 0.036587, 7.340196], [4.321153, 3.040814, 6.437186], [5.536672, 0.999442, 5.202148], [7.139438, 9.071355, 14.525117], [8.313655, 6.994674, 15.775802], [8.429233, -0.024109, 16.695389], [6.839157, 8.006413, 17.71995], [5.253865, 5.984697, 0.064561], [8.422683, 9.006603, 1.02971], [6.833395, 6.989018, 2.03467], [6.833559, -0.003461, 3.076844], [8.35408, 8.01485, 3.965358], [5.895138, 7.050268, 13.31321], [7.418183, 5.046249, 12.41023], [7.407053, 8.06089, 11.353819], [5.834612, 6.037461, 10.364055], [4.250537, 4.051206, 9.388041], [7.419256, 7.031959, 8.367161], [5.830231, 5.046039, 7.352338], [5.909615, 8.045007, 6.42506], [7.120419, 5.993396, 5.204541], [8.739832, 4.049484, 14.542962], [0.449732, 1.967762, 15.773158], [0.461672, 4.912219, 16.764966], [8.425998, 2.996558, 17.724463], [6.837882, 0.96445, 0.0586], [0.500259, 3.991385, 1.05343], [8.419615, 1.976249, 2.037653], [8.419691, 5.007254, 3.070263], [0.431175, 3.003074, 3.975734], [7.480183, 2.0318, 13.303196], [8.987722, 0.042433, 12.34369], [8.998715, 3.065275, 11.361277], [7.414543, 1.036963, 10.345079], [5.840846, 9.061262, 9.362392], [9.001888, 2.027915, 8.365046], [7.414705, 0.035519, 7.345563], [7.488704, 3.035814, 6.431825], [8.705988, 0.986852, 5.200394], [0.782262, 9.255819, 14.439405], [1.969999, 6.8692, 15.574906], [2.08985, -0.052969, 16.710525], [0.478372, 8.006799, 17.745259], [8.413882, 5.987321, 0.06642], [2.081479, 9.001176, 1.036364], [0.498465, 6.983948, 2.047757], [0.496207, -0.002451, 3.062043], [2.012751, 8.014914, 3.975901], [9.051014, 7.096938, 13.292023], [1.079454, 5.048518, 12.419456], [1.069919, 8.074277, 11.328974], [9.001623, 6.041498, 10.360592], [7.419795, 4.04971, 9.385866], [1.080728, 7.029836, 8.365889], [8.998159, 5.046179, 7.350786], [9.077391, 8.044983, 6.424094], [0.783632, 5.993919, 5.205761]]}}, {"cell": "clean Σ5(210) tilt boundary", "k_mesh": [4, 5, 2], "energy_eV": -873348.3189772194, "stress_GPa": [[3.3706, -0.0, -0.0], [-0.0, 5.5311, -0.2072], [-0.0, -0.2072, -0.4242]], "total_site_moment_bohr_magnetons": 0.0, "start_made_by": "relaxation in the learned potential PET-OMat", "start_angstrom": {"symbols": ["W", "W", "W", "W", "W", "W", "W", "W", "W", "W", "W", "W", "W", "W", "W", "W", "W", "W", "W", "W", "W", "W", "W", "W", "W", "W", "W", "W", "W", "W", "W", "W", "W", "W", "W", "W", "W", "W", "W", "W", "W", "W", "W", "W", "W", "W", "W", "W", "W", "W", "W", "W", "W", "W", "W", "W", "W", "W", "W", "W", "W", "W", "W", "W", "W", "W", "W", "W", "W", "W", "W", "W", "W", "W", "W", "W", "W", "W", "W", "W", "W", "W", "W", "W"], "cell": [[9.5064, 0.0, 0.0], [0.0, 7.085652, -0.0], [0.0, 3.306638, 20.520443]], "positions": [[3.970209, 3.600212, 15.519647], [0.779628, 8.123897, 16.835357], [2.358479, 5.814654, 17.08991], [0.761426, 3.705088, 18.057112], [2.355851, 8.637612, 18.879548], [0.770476, 6.485884, 19.421484], [2.352271, 4.395196, 20.117152], [0.767871, 5.997324, 0.43363], [2.354876, 3.906635, 1.129298], [0.771451, 1.754907, 1.671234], [2.345826, 6.687431, 2.49367], [0.774079, 4.577866, 3.460872], [2.364028, 2.268622, 3.715425], [8.723409, 6.792307, 5.031135], [2.373225, 8.440734, 14.781387], [0.788469, 6.260238, 14.281491], [2.377151, 4.167662, 13.43645], [0.790632, 9.103131, 12.713477], [2.374877, 6.957608, 12.073892], [0.790309, 4.85036, 11.343354], [2.374733, 2.725587, 10.60598], [0.790333, 7.666932, 9.944802], [2.374709, 5.542159, 9.207428], [0.790477, 3.434911, 8.47689], [2.375032, 1.289388, 7.837305], [0.792751, 6.224857, 7.114332], [2.372869, 4.132281, 6.269291], [0.788825, 1.951785, 5.769395], [7.139009, 3.600212, 15.519647], [3.948428, 8.123897, 16.835357], [5.527279, 5.814654, 17.08991], [3.930226, 3.705088, 18.057112], [5.524651, 8.637612, 18.879548], [3.939276, 6.485884, 19.421484], [5.521071, 4.395196, 20.117152], [3.936671, 5.997324, 0.43363], [5.523676, 3.906635, 1.129298], [3.940251, 1.754907, 1.671234], [5.514626, 6.687431, 2.49367], [3.942879, 4.577866, 3.460872], [5.532828, 2.268622, 3.715425], [2.385809, 6.792307, 5.031135], [5.542025, 8.440734, 14.781387], [3.957269, 6.260238, 14.281491], [5.545951, 4.167662, 13.43645], [3.959432, 9.103131, 12.713477], [5.543677, 6.957608, 12.073892], [3.959109, 4.85036, 11.343354], [5.543533, 2.725587, 10.60598], [3.959133, 7.666932, 9.944802], [5.543509, 5.542159, 9.207428], [3.959277, 3.434911, 8.47689], [5.543832, 1.289388, 7.837305], [3.961551, 6.224857, 7.114332], [5.541669, 4.132281, 6.269291], [3.957625, 1.951785, 5.769395], [0.801409, 3.600212, 15.519647], [7.117228, 8.123897, 16.835357], [8.696079, 5.814654, 17.08991], [7.099026, 3.705088, 18.057112], [8.693451, 8.637612, 18.879548], [7.108076, 6.485884, 19.421484], [8.689871, 4.395196, 20.117152], [7.105471, 5.997324, 0.43363], [8.692476, 3.906635, 1.129298], [7.109051, 1.754907, 1.671234], [8.683426, 6.687431, 2.49367], [7.111679, 4.577866, 3.460872], [8.701628, 2.268622, 3.715425], [5.554609, 6.792307, 5.031135], [8.710825, 8.440734, 14.781387], [7.126069, 6.260238, 14.281491], [8.714751, 4.167662, 13.43645], [7.128232, 9.103131, 12.713477], [8.712477, 6.957608, 12.073892], [7.127909, 4.85036, 11.343354], [8.712333, 2.725587, 10.60598], [7.127933, 7.666932, 9.944802], [8.712309, 5.542159, 9.207428], [7.128077, 3.434911, 8.47689], [8.712632, 1.289388, 7.837305], [7.130351, 6.224857, 7.114332], [8.710469, 4.132281, 6.269291], [7.126425, 1.951785, 5.769395]]}, "relaxed_by_dft_angstrom": {"symbols": ["W", "W", "W", "W", "W", "W", "W", "W", "W", "W", "W", "W", "W", "W", "W", "W", "W", "W", "W", "W", "W", "W", "W", "W", "W", "W", "W", "W", "W", "W", "W", "W", "W", "W", "W", "W", "W", "W", "W", "W", "W", "W", "W", "W", "W", "W", "W", "W", "W", "W", "W", "W", "W", "W", "W", "W", "W", "W", "W", "W", "W", "W", "W", "W", "W", "W", "W", "W", "W", "W", "W", "W", "W", "W", "W", "W", "W", "W", "W", "W", "W", "W", "W", "W"], "cell": [[9.5064, 0.0, 0.0], [0.0, 7.085652, 0.0], [0.0, 3.306638, 20.520443]], "positions": [[3.996915, 3.588903, 15.539296], [0.775267, 8.171619, 16.817255], [2.34788, 5.810677, 17.122332], [0.736823, 3.701571, 18.064305], [2.341086, 8.6205, 18.886133], [0.757346, 6.487982, 19.422564], [2.335511, 4.38627, 20.125752], [0.751111, 6.006249, 0.42503], [2.341746, 3.904537, 1.128218], [0.756686, 1.772019, 1.664649], [2.321223, 6.690948, 2.486477], [0.76348, 4.581842, 3.42845], [2.359667, 2.2209, 3.733527], [8.750115, 6.803617, 5.011486], [2.380183, 8.383916, 14.762069], [0.794782, 6.221426, 14.262288], [2.389247, 4.145923, 13.441897], [0.799712, 9.100869, 12.711982], [2.382005, 6.95183, 12.055969], [0.797826, 4.84338, 11.342468], [2.383155, 2.723658, 10.603787], [0.798755, 7.668861, 9.946995], [2.382226, 5.549139, 9.208314], [0.797605, 3.440689, 8.494813], [2.384112, 1.29165, 7.8388], [0.804847, 6.246596, 7.108885], [2.379182, 4.171093, 6.288494], [0.795783, 2.008603, 5.788713], [7.165715, 3.588903, 15.539296], [3.944067, 8.171619, 16.817255], [5.51668, 5.810677, 17.122332], [3.905623, 3.701571, 18.064305], [5.509886, 8.6205, 18.886133], [3.926146, 6.487982, 19.422564], [5.504311, 4.38627, 20.125752], [3.919911, 6.006249, 0.42503], [5.510546, 3.904537, 1.128218], [3.925486, 1.772019, 1.664649], [5.490023, 6.690948, 2.486477], [3.93228, 4.581842, 3.42845], [5.528467, 2.2209, 3.733527], [2.412515, 6.803617, 5.011486], [5.548983, 8.383916, 14.762069], [3.963582, 6.221426, 14.262288], [5.558047, 4.145923, 13.441897], [3.968512, 9.100869, 12.711982], [5.550805, 6.95183, 12.055969], [3.966626, 4.84338, 11.342468], [5.551955, 2.723658, 10.603787], [3.967555, 7.668861, 9.946995], [5.551026, 5.549139, 9.208314], [3.966405, 3.440689, 8.494813], [5.552912, 1.29165, 7.8388], [3.973647, 6.246596, 7.108885], [5.547982, 4.171093, 6.288494], [3.964583, 2.008603, 5.788713], [0.828115, 3.588903, 15.539296], [7.112867, 8.171619, 16.817255], [8.68548, 5.810677, 17.122332], [7.074423, 3.701571, 18.064305], [8.678686, 8.6205, 18.886133], [7.094946, 6.487982, 19.422564], [8.673111, 4.38627, 20.125752], [7.088711, 6.006249, 0.42503], [8.679346, 3.904537, 1.128218], [7.094286, 1.772019, 1.664649], [8.658823, 6.690948, 2.486477], [7.10108, 4.581842, 3.42845], [8.697267, 2.2209, 3.733527], [5.581315, 6.803617, 5.011486], [8.717783, 8.383916, 14.762069], [7.132382, 6.221426, 14.262288], [8.726847, 4.145923, 13.441897], [7.137312, 9.100869, 12.711982], [8.719605, 6.95183, 12.055969], [7.135426, 4.84338, 11.342468], [8.720755, 2.723658, 10.603787], [7.136355, 7.668861, 9.946995], [8.719826, 5.549139, 9.208314], [7.135205, 3.440689, 8.494813], [8.721712, 1.29165, 7.8388], [7.142447, 6.246596, 7.108885], [8.716782, 4.171093, 6.288494], [7.133383, 2.008603, 5.788713]]}}, {"cell": "Σ5(210) tilt boundary with one Ca", "site": "in place of one W, 0.2 Å from site 1, 12 neighbours at 2.58–3.43 Å and the next at 3.86", "energy_from_the_grain_eV": -2.001, "k_mesh": [4, 5, 2], "energy_eV": -864771.1079346521, "stress_GPa": [[2.3963, 0.0076, -0.2708], [0.0076, 3.3796, -0.882], [-0.2708, -0.882, -2.841]], "total_site_moment_bohr_magnetons": 0.0, "start_made_by": "relaxation in the learned potential PET-OMat", "start_angstrom": {"symbols": ["W", "W", "W", "W", "W", "W", "W", "W", "W", "W", "W", "W", "W", "W", "W", "W", "W", "W", "W", "W", "W", "W", "W", "W", "W", "W", "W", "W", "Ca", "W", "W", "W", "W", "W", "W", "W", "W", "W", "W", "W", "W", "W", "W", "W", "W", "W", "W", "W", "W", "W", "W", "W", "W", "W", "W", "W", "W", "W", "W", "W", "W", "W", "W", "W", "W", "W", "W", "W", "W", "W", "W", "W", "W", "W", "W", "W", "W", "W", "W", "W", "W", "W", "W", "W"], "cell": [[9.5064, 0.0, 0.0], [0.0, 7.085652, 0.0], [0.0, 3.306638, 20.520443]], "positions": [[3.826573, 3.587109, 15.514105], [0.762691, 8.235115, 16.811924], [2.358793, 5.840288, 17.136874], [0.729607, 3.757671, 18.066583], [2.354618, 8.683913, 18.882426], [0.776498, 6.555829, 19.448938], [2.352607, 4.445554, 20.140268], [0.76925, 6.064052, 0.43129], [2.356251, 3.967145, 1.148992], [0.782605, 1.8319, 1.694004], [2.344733, 6.747173, 2.487144], [0.777504, 4.64239, 3.45857], [2.365047, 2.273742, 3.749362], [8.727059, 6.822618, 5.016608], [2.376404, 8.300086, 14.739774], [0.774917, 6.16693, 14.266031], [2.381548, 4.087168, 13.365282], [0.795262, 9.045475, 12.689405], [2.376569, 6.899309, 12.03735], [0.78718, 4.798374, 11.321263], [2.377865, 2.672385, 10.580378], [0.795715, 7.621898, 9.922809], [2.376956, 5.510209, 9.181318], [0.792981, 3.404436, 8.485693], [2.378526, 1.255671, 7.827139], [0.798048, 6.209493, 7.083752], [2.375751, 4.149605, 6.290542], [0.793093, 1.987132, 5.789595], [7.149385, 3.578169, 15.73435], [3.967402, 8.235115, 16.811924], [5.487078, 5.868711, 17.267352], [3.959858, 3.757671, 18.066583], [5.535544, 8.674287, 18.892244], [3.936004, 6.555829, 19.448938], [5.513569, 4.445379, 20.189281], [3.935963, 6.064052, 0.43129], [5.518434, 3.965724, 1.167167], [3.92663, 1.8319, 1.694004], [5.500612, 6.748793, 2.498414], [3.940082, 4.64239, 3.45857], [5.525399, 2.275179, 3.754637], [2.396185, 6.823439, 5.008075], [5.528238, 8.295038, 14.725859], [3.976584, 6.16693, 14.266031], [5.532257, 4.101237, 13.393892], [3.96179, 9.045475, 12.689405], [5.546273, 6.91005, 12.01054], [3.966731, 4.798374, 11.321263], [5.546909, 2.675995, 10.579924], [3.960014, 7.621898, 9.922809], [5.546573, 5.508661, 9.186801], [3.960156, 3.404436, 8.485693], [5.546273, 1.256632, 7.825592], [3.965047, 6.209493, 7.083752], [5.543757, 4.15043, 6.291468], [3.959715, 1.987132, 5.789595], [0.965796, 3.587109, 15.514105], [7.118247, 7.956763, 16.81294], [8.736907, 5.868711, 17.267352], [7.097933, 3.778034, 18.313932], [8.680092, 8.674287, 18.892244], [7.109451, 6.571347, 19.528452], [8.698044, 4.445379, 20.189281], [7.105807, 6.055703, 0.476545], [8.700467, 3.965724, 1.167167], [7.107818, 1.826329, 1.720434], [8.695253, 6.748793, 2.498414], [7.111993, 4.634687, 3.485429], [8.711095, 2.275179, 3.754637], [5.57171, 6.822618, 5.016608], [8.73097, 8.295038, 14.725859], [7.128951, 6.186762, 14.121681], [8.737239, 4.101237, 13.393892], [7.131726, 9.071401, 12.699178], [8.713265, 6.91005, 12.01054], [7.130156, 4.790918, 11.300031], [8.71522, 2.675995, 10.579924], [7.131065, 7.629867, 9.92543], [8.713738, 5.508661, 9.186801], [7.129769, 3.40129, 8.479285], [8.717179, 1.256632, 7.825592], [7.134748, 6.211664, 7.090085], [8.714145, 4.15043, 6.291468], [7.129604, 1.989755, 5.784542]]}, "relaxed_by_dft_angstrom": {"symbols": ["W", "W", "W", "W", "W", "W", "W", "W", "W", "W", "W", "W", "W", "W", "W", "W", "W", "W", "W", "W", "W", "W", "W", "W", "W", "W", "W", "W", "Ca", "W", "W", "W", "W", "W", "W", "W", "W", "W", "W", "W", "W", "W", "W", "W", "W", "W", "W", "W", "W", "W", "W", "W", "W", "W", "W", "W", "W", "W", "W", "W", "W", "W", "W", "W", "W", "W", "W", "W", "W", "W", "W", "W", "W", "W", "W", "W", "W", "W", "W", "W", "W", "W", "W", "W"], "cell": [[9.5064, 0.0, 0.0], [0.0, 7.085652, 0.0], [0.0, 3.306638, 20.520443]], "positions": [[3.825175, 3.561021, 15.500568], [0.753516, 8.193942, 16.81017], [2.353656, 5.833073, 17.141356], [0.724366, 3.748578, 18.069006], [2.347917, 8.690251, 18.875016], [0.764637, 6.552647, 19.448074], [2.342446, 4.443839, 20.146473], [0.755768, 6.056184, 0.428135], [2.344686, 3.965229, 1.143622], [0.77178, 1.820728, 1.690876], [2.316121, 6.733689, 2.501442], [0.769733, 4.625473, 3.445785], [2.364367, 2.262934, 3.744215], [8.78626, 6.827925, 5.015423], [2.374586, 8.320924, 14.742077], [0.780135, 6.170531, 14.263234], [2.380611, 4.097242, 13.353457], [0.801959, 9.053128, 12.689041], [2.381087, 6.918489, 12.034977], [0.789215, 4.809663, 11.326935], [2.383646, 2.683063, 10.57734], [0.801965, 7.634107, 9.924018], [2.384429, 5.523244, 9.183773], [0.800331, 3.419214, 8.48616], [2.389387, 1.267333, 7.832084], [0.814382, 6.222914, 7.096972], [2.385624, 4.155168, 6.289833], [0.805634, 1.997076, 5.796309], [7.14565, 3.552968, 15.760945], [3.968438, 8.200417, 16.808306], [5.472489, 5.862098, 17.251346], [3.959119, 3.748836, 18.057975], [5.538021, 8.67953, 18.882333], [3.929026, 6.552558, 19.443679], [5.504585, 4.450209, 20.184917], [3.921264, 6.057089, 0.425649], [5.506116, 3.960397, 1.163242], [3.913914, 1.822812, 1.68911], [5.472141, 6.738394, 2.499748], [3.932892, 4.62625, 3.446643], [5.521135, 2.258812, 3.752873], [2.422125, 6.821585, 5.019979], [5.529196, 8.316884, 14.730761], [3.971564, 6.173505, 14.259313], [5.537242, 4.106386, 13.389679], [3.958351, 9.053282, 12.687422], [5.553173, 6.921887, 12.017505], [3.975653, 4.809554, 11.326188], [5.554545, 2.686693, 10.580439], [3.967624, 7.633739, 9.922319], [5.555557, 5.521386, 9.186875], [3.970534, 3.418908, 8.484951], [5.557386, 1.269573, 7.826249], [3.981072, 6.221866, 7.091357], [5.554444, 4.157804, 6.284195], [3.968897, 1.99358, 5.795614], [0.959643, 3.562009, 15.51438], [7.110727, 7.862794, 16.807761], [8.739946, 5.867047, 17.258948], [7.094794, 3.761012, 18.333492], [8.663265, 8.679702, 18.879905], [7.100349, 6.564427, 19.53615], [8.687298, 4.448301, 20.18708], [7.091874, 6.048485, 0.483822], [8.689713, 3.95919, 1.163194], [7.095676, 1.817919, 1.72485], [8.657208, 6.733699, 2.505492], [7.104721, 4.615678, 3.501706], [8.712194, 2.257587, 3.752432], [5.589507, 6.829489, 5.012782], [8.725247, 8.313634, 14.730775], [7.131221, 6.200802, 14.133907], [8.733679, 4.10549, 13.39194], [7.133511, 9.079537, 12.703058], [8.715497, 6.921225, 12.017849], [7.135746, 4.805246, 11.298513], [8.719264, 2.686837, 10.581261], [7.137905, 7.640227, 9.922737], [8.719379, 5.521638, 9.187498], [7.138528, 3.414544, 8.475533], [8.728084, 1.270323, 7.826771], [7.150738, 6.224524, 7.085971], [8.72308, 4.159086, 6.283867], [7.141139, 1.996395, 5.787062]]}}, {"cell": "Σ5(210) tilt boundary with one Ca", "site": "in place of one W, 0.2 Å from site 4, 12 neighbours at 2.58–3.42 Å and the next at 3.87", "energy_from_the_grain_eV": -1.882, "k_mesh": [4, 5, 2], "energy_eV": -864770.9823187989, "stress_GPa": [[2.2686, -0.0183, -0.3588], [-0.0183, 2.9547, 1.4161], [-0.3588, 1.4161, -2.9632]], "total_site_moment_bohr_magnetons": 0.0, "start_made_by": "relaxation in the learned potential PET-OMat", "start_angstrom": {"symbols": ["W", "W", "W", "Ca", "W", "W", "W", "W", "W", "W", "W", "W", "W", "W", "W", "W", "W", "W", "W", "W", "W", "W", "W", "W", "W", "W", "W", "W", "W", "W", "W", "W", "W", "W", "W", "W", "W", "W", "W", "W", "W", "W", "W", "W", "W", "W", "W", "W", "W", "W", "W", "W", "W", "W", "W", "W", "W", "W", "W", "W", "W", "W", "W", "W", "W", "W", "W", "W", "W", "W", "W", "W", "W", "W", "W", "W", "W", "W", "W", "W", "W", "W", "W", "W"], "cell": [[9.5064, 0.0, 0.0], [0.0, 7.085652, 0.0], [0.0, 3.306638, 20.520443]], "positions": [[3.967654, 3.610314, 15.589588], [0.780647, 7.826204, 16.861808], [2.445236, 5.717662, 16.420877], [0.760333, 3.644212, 17.93693], [2.375156, 8.476791, 18.948054], [0.771851, 6.397838, 19.54849], [2.363246, 4.289319, 20.221589], [0.768207, 5.92017, 0.463598], [2.35703, 3.824998, 1.197427], [0.770218, 1.683575, 1.737805], [2.3473, 6.620011, 2.53261], [0.774393, 4.533205, 3.472877], [2.367037, 2.174339, 3.773914], [8.734091, 6.805695, 5.04042], [2.363546, 8.475433, 14.791003], [0.791351, 6.349457, 14.15429], [2.392778, 4.24759, 13.443166], [0.794126, 9.188504, 12.699979], [2.381828, 7.053399, 12.037919], [0.792556, 4.929151, 11.331918], [2.380128, 2.809117, 10.61155], [0.793465, 7.750247, 9.941959], [2.378638, 5.618184, 9.21714], [0.792169, 3.506476, 8.500923], [2.37899, 1.349779, 7.85789], [0.797148, 6.296998, 7.130223], [2.376652, 4.208981, 6.294604], [0.792004, 2.041111, 5.822844], [7.162315, 3.610314, 15.589588], [3.937205, 8.131061, 16.840018], [5.527593, 5.723682, 17.238821], [3.991728, 3.599961, 18.158361], [5.523418, 8.505966, 18.925408], [3.92357, 6.384738, 19.439664], [5.521407, 4.290979, 20.198448], [3.941392, 5.905878, 0.471219], [5.525051, 3.821007, 1.161412], [3.937992, 1.696714, 1.705228], [5.513533, 6.623699, 2.522242], [3.944717, 4.52935, 3.47911], [5.533847, 2.186052, 3.775578], [2.395878, 6.805695, 5.04042], [5.545204, 8.476784, 14.787788], [3.970984, 6.329693, 14.221042], [5.550348, 4.243683, 13.465573], [3.961756, 9.19469, 12.723822], [5.545369, 7.053419, 12.04169], [3.968546, 4.928933, 11.340759], [5.546665, 2.809134, 10.614811], [3.964905, 7.750979, 9.95037], [5.545756, 5.616107, 9.22017], [3.961461, 3.505917, 8.501688], [5.547326, 1.349393, 7.858677], [3.966659, 6.298709, 7.129483], [5.544551, 4.211225, 6.296193], [3.963285, 2.040749, 5.82061], [0.811785, 3.609266, 15.351394], [7.130488, 8.131061, 16.840018], [8.609949, 5.717662, 16.420877], [7.035337, 3.599961, 18.158361], [8.671679, 8.476791, 18.948054], [7.126531, 6.384738, 19.439664], [8.679568, 4.289319, 20.221589], [7.101421, 5.905878, 0.471219], [8.693071, 3.824998, 1.197427], [7.108843, 1.696714, 1.705228], [8.679765, 6.620011, 2.53261], [7.110468, 4.52935, 3.47911], [8.700656, 2.174339, 3.773914], [5.564985, 6.805974, 5.034606], [8.726861, 8.475433, 14.791003], [7.118117, 6.329693, 14.221042], [8.707917, 4.24759, 13.443166], [7.132896, 9.19469, 12.723822], [8.70891, 7.053399, 12.037919], [7.122965, 4.928933, 11.340759], [8.713202, 2.809117, 10.61155], [7.128424, 7.750979, 9.95037], [8.712873, 5.618184, 9.21714], [7.129276, 3.505917, 8.501688], [8.715662, 1.349779, 7.85789], [7.134036, 6.298709, 7.129483], [8.712449, 4.208981, 6.294604], [7.127123, 2.040749, 5.82061]]}, "relaxed_by_dft_angstrom": {"symbols": ["W", "W", "W", "Ca", "W", "W", "W", "W", "W", "W", "W", "W", "W", "W", "W", "W", "W", "W", "W", "W", "W", "W", "W", "W", "W", "W", "W", "W", "W", "W", "W", "W", "W", "W", "W", "W", "W", "W", "W", "W", "W", "W", "W", "W", "W", "W", "W", "W", "W", "W", "W", "W", "W", "W", "W", "W", "W", "W", "W", "W", "W", "W", "W", "W", "W", "W", "W", "W", "W", "W", "W", "W", "W", "W", "W", "W", "W", "W", "W", "W", "W", "W", "W", "W"], "cell": [[9.5064, 0.0, 0.0], [0.0, 7.085652, 0.0], [0.0, 3.306638, 20.520443]], "positions": [[3.933306, 3.610579, 15.567234], [0.781095, 7.711587, 16.907465], [2.467721, 5.708529, 16.371158], [0.755825, 3.582858, 17.888323], [2.368083, 8.440992, 18.948353], [0.762271, 6.358346, 19.561011], [2.354309, 4.263357, 20.206445], [0.753074, 5.902662, 0.463992], [2.340653, 3.794091, 1.199907], [0.75586, 1.648408, 1.745246], [2.309956, 6.594203, 2.529187], [0.764331, 4.503889, 3.467342], [2.364266, 2.162357, 3.778158], [8.765164, 6.808624, 5.034741], [2.350817, 8.530016, 14.812371], [0.791411, 6.400073, 14.155511], [2.384815, 4.277272, 13.425275], [0.795089, 9.204888, 12.691032], [2.38434, 7.076255, 12.047114], [0.798756, 4.954143, 11.322295], [2.38643, 2.82893, 10.610994], [0.801221, 7.768693, 9.937456], [2.388538, 5.639198, 9.212723], [0.801283, 3.525184, 8.497828], [2.390334, 1.36771, 7.858701], [0.817672, 6.314472, 7.125773], [2.387157, 4.220828, 6.292477], [0.80251, 2.056043, 5.822411], [7.165432, 3.61326, 15.562561], [3.938716, 8.1041, 16.866295], [5.524499, 5.698585, 17.248282], [4.001124, 3.561158, 18.158766], [5.517494, 8.487915, 18.939513], [3.921431, 6.356494, 19.456795], [5.510387, 4.267339, 20.206531], [3.925753, 5.880269, 0.481067], [5.511304, 3.802381, 1.170379], [3.92193, 1.666666, 1.711308], [5.476263, 6.597231, 2.53526], [3.933299, 4.500204, 3.484439], [5.529147, 2.17937, 3.781847], [2.448178, 6.806136, 5.034862], [5.542902, 8.529624, 14.803227], [3.964792, 6.379751, 14.231235], [5.547329, 4.281701, 13.462031], [3.962294, 9.210978, 12.728393], [5.549724, 7.079944, 12.049688], [3.977167, 4.954862, 11.340647], [5.552639, 2.831364, 10.618535], [3.972412, 7.771632, 9.951186], [5.553856, 5.63513, 9.214333], [3.972253, 3.524587, 8.496114], [5.559456, 1.36703, 7.861961], [3.986443, 6.317018, 7.13466], [5.552664, 4.222953, 6.292833], [3.974953, 2.052822, 5.817224], [0.795623, 3.611426, 15.305356], [7.123909, 8.100456, 16.866394], [8.600163, 5.716735, 16.37493], [7.02171, 3.557715, 18.1519], [8.668886, 8.437123, 18.948586], [7.112123, 6.353644, 19.456258], [8.666317, 4.261971, 20.205835], [7.086666, 5.880104, 0.480449], [8.680377, 3.793635, 1.200511], [7.094915, 1.664803, 1.711289], [8.649342, 6.595197, 2.529527], [7.102181, 4.502418, 3.482089], [8.69519, 2.165049, 3.778357], [5.619144, 6.809899, 5.031789], [8.736598, 8.531377, 14.815606], [7.124591, 6.380603, 14.23061], [8.71039, 4.278202, 13.425149], [7.13429, 9.211172, 12.728889], [8.71579, 7.076888, 12.047073], [7.125495, 4.955198, 11.341002], [8.718849, 2.829393, 10.61128], [7.135865, 7.771935, 9.951805], [8.719402, 5.639566, 9.212756], [7.136475, 3.525293, 8.497041], [8.727706, 1.368523, 7.859419], [7.155552, 6.318086, 7.137853], [8.719867, 4.222627, 6.293908], [7.137955, 2.057756, 5.818546]]}}, {"cell": "Σ5(210) tilt boundary with one Ca", "site": "in place of one W, 0.3 Å from site 7, 14 neighbours at 2.82–3.49 Å and the next at 3.86", "energy_from_the_grain_eV": -1.716, "k_mesh": [4, 5, 2], "energy_eV": -864770.8514384271, "stress_GPa": [[2.6019, -0.2324, 0.0486], [-0.2324, 3.3985, -0.4284], [0.0486, -0.4284, -2.2224]], "total_site_moment_bohr_magnetons": 0.0, "start_made_by": "relaxation in the learned potential PET-OMat", "start_angstrom": {"symbols": ["W", "W", "W", "W", "W", "W", "W", "W", "W", "W", "W", "W", "W", "W", "W", "W", "W", "W", "W", "W", "W", "W", "W", "W", "W", "W", "Ca", "W", "W", "W", "W", "W", "W", "W", "W", "W", "W", "W", "W", "W", "W", "W", "W", "W", "W", "W", "W", "W", "W", "W", "W", "W", "W", "W", "W", "W", "W", "W", "W", "W", "W", "W", "W", "W", "W", "W", "W", "W", "W", "W", "W", "W", "W", "W", "W", "W", "W", "W", "W", "W", "W", "W", "W", "W"], "cell": [[9.5064, 0.0, 0.0], [0.0, 7.085652, 0.0], [0.0, 3.306638, 20.520443]], "positions": [[4.014846, 3.583139, 15.548797], [0.774793, 8.162614, 16.820188], [2.342237, 5.797827, 17.10487], [0.721564, 3.69122, 18.063625], [2.333055, 8.609186, 18.879072], [0.746284, 6.471908, 19.409743], [2.323674, 4.367118, 20.120936], [0.737351, 5.997804, 0.40888], [2.331702, 3.874367, 1.088977], [0.745958, 1.749034, 1.655918], [2.300085, 6.652012, 2.479233], [0.717782, 4.573262, 3.295285], [2.358472, 2.182424, 3.727478], [8.842319, 6.752581, 5.030067], [2.386491, 8.392011, 14.773408], [0.801212, 6.232579, 14.280351], [2.399569, 4.163705, 13.473378], [0.809769, 9.115502, 12.732611], [2.390693, 6.962506, 12.074747], [0.806913, 4.856299, 11.374812], [2.392609, 2.738593, 10.635185], [0.809046, 7.683336, 9.986952], [2.392801, 5.561945, 9.229592], [0.785104, 3.446475, 8.535701], [2.395763, 1.335674, 7.859285], [0.784778, 6.308359, 7.191672], [2.376001, 4.284052, 6.041984], [0.756672, 1.968783, 5.79148], [7.181567, 3.585457, 15.551087], [3.943328, 8.162899, 16.820251], [5.511374, 5.800767, 17.106309], [3.891441, 3.691483, 18.063106], [5.502076, 8.611175, 18.881285], [3.917664, 6.472173, 19.409154], [5.494429, 4.37565, 20.121123], [3.908656, 5.998888, 0.407542], [5.500572, 3.892607, 1.10913], [3.916334, 1.751637, 1.654903], [5.484049, 6.692918, 2.481494], [3.959281, 4.582831, 3.292582], [5.524369, 2.242226, 3.73264], [2.449062, 6.945293, 5.029142], [5.555933, 8.392636, 14.775215], [3.97177, 6.232755, 14.280167], [5.568947, 4.158722, 13.468287], [3.975873, 9.11528, 12.732319], [5.559636, 6.96289, 12.081997], [3.97575, 4.85613, 11.374167], [5.559769, 2.732285, 10.627299], [3.977514, 7.683144, 9.98574], [5.568315, 5.556706, 9.251261], [3.997168, 3.446008, 8.5353], [5.569636, 1.280884, 7.864014], [4.02152, 6.302448, 7.183563], [5.583924, 4.149051, 6.354306], [4.020296, 1.976195, 5.796094], [0.841361, 3.583072, 15.549089], [7.112145, 8.164575, 16.820829], [8.679623, 5.800843, 17.106836], [7.060116, 3.691095, 18.066156], [8.670654, 8.610767, 18.881157], [7.085251, 6.474893, 19.411322], [8.659631, 4.374931, 20.121836], [7.077329, 5.99755, 0.417172], [8.668334, 3.891071, 1.109381], [7.083656, 1.766115, 1.66435], [8.625379, 6.69025, 2.483636], [7.091705, 4.578668, 3.416014], [8.696537, 2.234887, 3.732456], [5.560887, 6.767992, 5.030377], [8.723373, 8.392644, 14.775377], [7.139626, 6.230341, 14.281133], [8.736441, 4.158626, 13.468142], [7.145862, 9.109796, 12.733609], [8.728043, 6.962826, 12.082409], [7.144379, 4.850918, 11.369868], [8.732132, 2.731821, 10.62683], [7.146275, 7.674382, 9.972661], [8.721469, 5.556125, 9.253259], [7.144158, 3.442684, 8.526218], [8.727844, 1.280639, 7.862679], [7.157402, 6.245685, 7.124453], [8.696347, 4.148669, 6.3529], [7.141747, 1.974141, 5.790864]]}, "relaxed_by_dft_angstrom": {"symbols": ["W", "W", "W", "W", "W", "W", "W", "W", "W", "W", "W", "W", "W", "W", "W", "W", "W", "W", "W", "W", "W", "W", "W", "W", "W", "W", "Ca", "W", "W", "W", "W", "W", "W", "W", "W", "W", "W", "W", "W", "W", "W", "W", "W", "W", "W", "W", "W", "W", "W", "W", "W", "W", "W", "W", "W", "W", "W", "W", "W", "W", "W", "W", "W", "W", "W", "W", "W", "W", "W", "W", "W", "W", "W", "W", "W", "W", "W", "W", "W", "W", "W", "W", "W", "W"], "cell": [[9.5064, 0.0, 0.0], [0.0, 7.085652, 0.0], [0.0, 3.306638, 20.520443]], "positions": [[4.173137, 3.594204, 15.574836], [0.738324, 8.150961, 16.820829], [2.278526, 5.821042, 17.108726], [0.553967, 3.688811, 18.065667], [2.229355, 8.615567, 18.870554], [0.64612, 6.470939, 19.41882], [2.201615, 4.369757, 20.121229], [0.621336, 5.991185, 0.413962], [2.230544, 3.866372, 1.079365], [0.645886, 1.730981, 1.667373], [2.166643, 6.650448, 2.478591], [0.618711, 4.548561, 3.291849], [2.316665, 2.242278, 3.728633], [8.998655, 6.672223, 5.018278], [2.431815, 8.397606, 14.770215], [0.847344, 6.219139, 14.28737], [2.483568, 4.156454, 13.464433], [0.877689, 9.11428, 12.735899], [2.452974, 6.962666, 12.08092], [0.869511, 4.85674, 11.377294], [2.458635, 2.742963, 10.634859], [0.875947, 7.689924, 9.994239], [2.460378, 5.563123, 9.231342], [0.846389, 3.450613, 8.527823], [2.460556, 1.353525, 7.859383], [0.86837, 6.339778, 7.217758], [2.376342, 4.300615, 5.989683], [0.796152, 1.917084, 5.776736], [7.3388, 3.600058, 15.571694], [3.911836, 8.153493, 16.820254], [5.450134, 5.818123, 17.10599], [3.722201, 3.691708, 18.060777], [5.400767, 8.61572, 18.876339], [3.816349, 6.474173, 19.415802], [5.371645, 4.379173, 20.119768], [3.788121, 5.999221, 0.400768], [5.397933, 3.886463, 1.099765], [3.813824, 1.740293, 1.662005], [5.329938, 6.707179, 2.469753], [3.885564, 4.579898, 3.260762], [5.504283, 2.271183, 3.740084], [2.630527, 6.979649, 5.024118], [5.60127, 8.400039, 14.770126], [4.016263, 6.220032, 14.286149], [5.652313, 4.151704, 13.461889], [4.042239, 9.113865, 12.734094], [5.62087, 6.960643, 12.086301], [4.036198, 4.857028, 11.374649], [5.625594, 2.733578, 10.628762], [4.042152, 7.686742, 9.98974], [5.62964, 5.556697, 9.251378], [4.052956, 3.451016, 8.528305], [5.634132, 1.284674, 7.867684], [4.100567, 6.30359, 7.188806], [5.618903, 4.162499, 6.343065], [4.055639, 1.951891, 5.795522], [1.009568, 3.592444, 15.577996], [7.080144, 8.156279, 16.819412], [8.615705, 5.817513, 17.108324], [6.894098, 3.688198, 18.063108], [8.567378, 8.614171, 18.876681], [6.986595, 6.471823, 19.414837], [8.539077, 4.375012, 20.122194], [6.959552, 5.993812, 0.419709], [8.564143, 3.881927, 1.099615], [6.982613, 1.757493, 1.67189], [8.478322, 6.68947, 2.48978], [7.005427, 4.57113, 3.400448], [8.667677, 2.243987, 3.740889], [5.770626, 6.713195, 5.006293], [8.767955, 8.402977, 14.771734], [7.185049, 6.221966, 14.283302], [8.821218, 4.152168, 13.461941], [7.213579, 9.111299, 12.734519], [8.79014, 6.961679, 12.088767], [7.206687, 4.855093, 11.373493], [8.797904, 2.734464, 10.630122], [7.212679, 7.67472, 9.980594], [8.781905, 5.557727, 9.25963], [7.203736, 3.44986, 8.529281], [8.791531, 1.290064, 7.868304], [7.24026, 6.250306, 7.13857], [8.73698, 4.163834, 6.343671], [7.179143, 1.950676, 5.798598]]}}], "run_times": ["r²SCAN equation of state in the DFT code (1 atoms): 12 s on 16 vCPUs (Intel Xeon).", "vibrations with the learned potential PET-OMat (128 atoms): 84 s on 16 vCPUs (AMD EPYC).", "search for sites, and vibrations, with the learned potential PET-OMat, 4 runs (84 to 128 atoms): 128 to 207 s each on 16 vCPUs (AMD EPYC).", "r²SCAN relaxation, 9 runs (84 to 128 atoms): 60 to 1,228 s each on 16 vCPUs (AMD EPYC, Intel Xeon).", "search for the boundary's structure with the learned potential PET-OMat, 3 runs (84 to 108 atoms): 39 to 58 s each on 16 vCPUs (AMD EPYC, Intel Xeon).", "r²SCAN relaxation, 3 runs (96 atoms): 114 to 243 s each on 60 vCPUs (AMD EPYC, Intel Xeon)."]}